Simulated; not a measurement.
{"material": "Tl in Ni at 500 K", "family": "solutes at the grain boundaries of a chip's metals", "design": {"metal": "Ni", "solute": "Tl", "kelvin": 500}, "subject": "A solute's segregation to high-angle grain boundaries of a metal", "method": "The DFT code: r²SCAN with PAW at 420 eV and Gaussian smearing of 0.2 eV, extrapolated to none, with spin where the host is Ni, and a starting spin on solutes that may keep one. One solute lies in a cube of 108 atoms, or at one of three high-angle boundaries in a periodic bicrystal of 88 to 100. The learned potential PET-OMat (or PET-MAD, for O and F in Ni) picks up to four sites at each, and DFT relaxes them. The boundaries' widths, the harmonic vibrations and the thermal expansion come from such a potential. White and Coghlan's isotherm combines the sites. Each energy is corrected, from DFT's stress, for the strain that the cell would release if the grain could swell or the boundary widen. The boundary's stiffness is the potential's.", "check_against_measurements": {"summary": "Fourteen pairs, eleven in Cu or Ni and one each in Al, Pt and Nb, were compared with tracer diffusion, Auger spectra, microanalysis and boundary energies (among them Divinski and co-workers' on Ag, Bi, Ge and Ni in Cu), whose methods can differ by 0.3 eV, and by 0.9 for Fe in Cu. The change between two solutes, which was tested only in Cu and Ni, was 0.28 eV off, against 0.46 for predicting no change (in Cu alone, 0.27 against 0.34), with 17 of 18 large changes in the right direction, and our values were on average 0.2 eV too strong, and up to 0.5, or 0.7 for Co in Nb, a metal that isn't offered because one of our boundaries in it is unsound. The measured values were about 0.6 of ours, so the error grows with the strength, and none stronger than −1.1 eV was checked outside Fe. In Fe, which isn't offered, ten pairs did worse than predicting no change (0.55 against 0.35). Six more pairs, whose measurements are probably only bounds, came out 0.2 to 0.7 eV stronger than those, and nothing checks a solute in Ag, the deepest site or the added volume. The clean boundaries' energies, which the reports print, failed a check against hot metals (0.92 J/m² in Cu, against 0.63).", "properties": {"free energy of segregation to the boundaries": {"bar": "missed, with an error in a change of 0.28 eV on the fourteen pairs that we picked after seeing the measurements and before calculating, which is just at the bar and beats the 0.46 of predicting no change, and of 0.47 eV, with 12 of 18 large changes in the right direction, under the rules as first written, where predicting no change gives 0.39", "least_change_taken_as_resolved": "0.55 eV"}}, "failed": {"a clean boundary's energy": "an error in a change of 0.60 in the logarithm, against a bar of 0.30 and 0.50 for predicting no change"}}, "limits": "Three ordered boundaries stand for a polycrystal's. The sites fill independently, so solutes neither attract nor repel one another, beyond their own images 7 to 10 Å away. Whether the solute would dissolve or precipitate isn't tested. A site is set aside if the boundary rebuilds around it and stays so without the solute. In the small cell one grain can slide about 1 Å towards a solute. Such sites are kept, and their number is rough. A solute with no preference comes out near −0.05 eV, since the sites that are counted can make several monolayers. A solute with spin starts from one state in each cell, and no lower one is sought. In test cells of non-magnetic metals, of which only Cu's had a grain boundary, other starts lowered none by more than 0.13 eV, except Co in Au (0.7 eV).", "values": [{"property": "volume that one dissolved atom adds", "value": 10.861, "unit": "Å³"}, {"property": "free energy of segregation to the boundaries", "value": -0.952, "unit": "eV"}, {"property": "segregation energy at the deepest site that was calculated", "value": -1.347, "unit": "eV"}], "free_energy_of_segregation_eV_by_kelvin": {"400": -0.961, "500": -0.952, "600": -0.943, "700": -0.933, "800": -0.922, "900": -0.911}, "report": "Ni is fcc here, with a = 3.478 Å and a bulk modulus of 220 GPa, and is ferromagnetic, with 0.80 µB an atom.\nIn the grain, Tl (in place of one Ni, 12 neighbours at 2.56 Å and the next at 3.48) changes the volume by +10.86 Å³, or +103% of one Ni atom's. The learned potential PET-OMat relaxed that cell, and r²SCAN's forces on it were too small to ask for a further step.\nThe energy to move one Tl from the grain to each site, without vibrations, so that a negative one attracts it. The learned potential PET-OMat picked and first relaxed these sites, and r²SCAN in the DFT code relaxed them further wherever its forces asked for that. A site's number names a place in that clean boundary, and is the same for every solute in this metal. Its count can take in other sites that are nearly alike.\n  Σ5(210) tilt, clean 1.42 J/m² at 0 K:\n    -1.35 eV, counted as 7.4 sites/nm² (in place of one Ni, 0.0 Å from site 3, 12 neighbours at 2.64–2.69 Å and the next at 3.48)\n    -0.92 eV, counted as 14.8 sites/nm² (in place of one Ni, 0.4 Å from site 2, 12 neighbours at 2.52–2.99 Å and the next at 3.21)\n  Σ9(221) tilt, clean 1.30 J/m² at 0 K:\n    -0.68 eV, counted as 11.0 sites/nm² (in place of one Ni, 0.3 Å from site 2, with like sites only 2.46 Å apart, 11 neighbours at 2.42–2.78 Å and the next at 3.18)\n    -0.58 eV, counted as 11.0 sites/nm² (in place of one Ni, 0.2 Å from site 3, with like sites only 2.46 Å apart, 13 neighbours at 2.52–3.15 Å and the next at 3.59)\n    -0.37 eV, counted as 11.0 sites/nm² (in place of one Ni, 0.2 Å from site 4, with like sites only 2.46 Å apart, 11 neighbours at 2.50–2.74 Å and the next at 3.26)\n    Sites set aside, since the metal stayed rebuilt in the potential once the solute was gone: 1.\n  Σ5(100) twist, clean 1.24 J/m² at 0 K:\n    -1.10 eV, counted as 6.6 sites/nm² (in place of one Ni, 0.0 Å from site 2, 12 neighbours at 2.62–2.66 Å and the next at 3.42)\n    Sites set aside, since the metal stayed rebuilt in the potential once the solute was gone: 1.\nTo the three boundaries together, at 500 K and a quarter of a monolayer, the free energy of segregation is -0.95 eV. It would be -0.98 without the vibrations and thermal expansion, which are the learned potential's, on the structures that it relaxed.", "cells": [{"cell": "clean grain", "dft_version": "0.2.0", "k_mesh": [6, 6, 6], "energy_eV": -631290.782181443, "stress_GPa": [[-0.0694, 0.0, 0.0], [0.0, -0.0694, -0.0], [0.0, -0.0, -0.0694]], "total_site_moment_bohr_magnetons": 86.29, "start_made_by": "the ideal lattice", "start_angstrom": {"symbols": ["Ni", "Ni", "Ni", "Ni", "Ni", "Ni", "Ni", "Ni", "Ni", "Ni", "Ni", "Ni", "Ni", "Ni", "Ni", "Ni", "Ni", "Ni", "Ni", "Ni", "Ni", "Ni", "Ni", "Ni", "Ni", "Ni", "Ni", "Ni", "Ni", "Ni", "Ni", "Ni", "Ni", "Ni", "Ni", "Ni", "Ni", "Ni", "Ni", "Ni", "Ni", "Ni", "Ni", "Ni", "Ni", "Ni", "Ni", "Ni", "Ni", "Ni", "Ni", "Ni", "Ni", "Ni", "Ni", "Ni", "Ni", "Ni", "Ni", "Ni", "Ni", "Ni", "Ni", "Ni", "Ni", "Ni", "Ni", "Ni", "Ni", "Ni", "Ni", "Ni", "Ni", "Ni", "Ni", "Ni", "Ni", "Ni", "Ni", "Ni", "Ni", "Ni", "Ni", "Ni", "Ni", "Ni", "Ni", "Ni", "Ni", "Ni", "Ni", "Ni", "Ni", "Ni", "Ni", "Ni", "Ni", "Ni", "Ni", "Ni", "Ni", "Ni", "Ni", "Ni", "Ni", "Ni", "Ni", "Ni"], "cell": [[10.4352, 0.0, 0.0], [0.0, 10.4352, 0.0], [0.0, 0.0, 10.4352]], "positions": [[0.0, 0.0, 0.0], [0.0, 1.7392, 1.7392], [1.7392, 0.0, 1.7392], [1.7392, 1.7392, 0.0], [0.0, 0.0, 3.4784], [0.0, 1.7392, 5.2176], [1.7392, 0.0, 5.2176], [1.7392, 1.7392, 3.4784], [0.0, 0.0, 6.9568], [0.0, 1.7392, 8.696], [1.7392, 0.0, 8.696], [1.7392, 1.7392, 6.9568], [0.0, 3.4784, 0.0], [0.0, 5.2176, 1.7392], [1.7392, 3.4784, 1.7392], [1.7392, 5.2176, 0.0], [0.0, 3.4784, 3.4784], [0.0, 5.2176, 5.2176], [1.7392, 3.4784, 5.2176], [1.7392, 5.2176, 3.4784], [0.0, 3.4784, 6.9568], [0.0, 5.2176, 8.696], [1.7392, 3.4784, 8.696], [1.7392, 5.2176, 6.9568], [0.0, 6.9568, 0.0], [0.0, 8.696, 1.7392], [1.7392, 6.9568, 1.7392], [1.7392, 8.696, 0.0], [0.0, 6.9568, 3.4784], [0.0, 8.696, 5.2176], [1.7392, 6.9568, 5.2176], [1.7392, 8.696, 3.4784], [0.0, 6.9568, 6.9568], [0.0, 8.696, 8.696], [1.7392, 6.9568, 8.696], [1.7392, 8.696, 6.9568], [3.4784, 0.0, 0.0], [3.4784, 1.7392, 1.7392], [5.2176, 0.0, 1.7392], [5.2176, 1.7392, 0.0], [3.4784, 0.0, 3.4784], [3.4784, 1.7392, 5.2176], [5.2176, 0.0, 5.2176], [5.2176, 1.7392, 3.4784], [3.4784, 0.0, 6.9568], [3.4784, 1.7392, 8.696], [5.2176, 0.0, 8.696], [5.2176, 1.7392, 6.9568], [3.4784, 3.4784, 0.0], [3.4784, 5.2176, 1.7392], [5.2176, 3.4784, 1.7392], [5.2176, 5.2176, 0.0], [3.4784, 3.4784, 3.4784], [3.4784, 5.2176, 5.2176], [5.2176, 3.4784, 5.2176], [5.2176, 5.2176, 3.4784], [3.4784, 3.4784, 6.9568], [3.4784, 5.2176, 8.696], [5.2176, 3.4784, 8.696], [5.2176, 5.2176, 6.9568], [3.4784, 6.9568, 0.0], [3.4784, 8.696, 1.7392], [5.2176, 6.9568, 1.7392], [5.2176, 8.696, 0.0], [3.4784, 6.9568, 3.4784], [3.4784, 8.696, 5.2176], [5.2176, 6.9568, 5.2176], [5.2176, 8.696, 3.4784], [3.4784, 6.9568, 6.9568], [3.4784, 8.696, 8.696], [5.2176, 6.9568, 8.696], [5.2176, 8.696, 6.9568], [6.9568, 0.0, 0.0], [6.9568, 1.7392, 1.7392], [8.696, 0.0, 1.7392], [8.696, 1.7392, 0.0], [6.9568, 0.0, 3.4784], [6.9568, 1.7392, 5.2176], [8.696, 0.0, 5.2176], [8.696, 1.7392, 3.4784], [6.9568, 0.0, 6.9568], [6.9568, 1.7392, 8.696], [8.696, 0.0, 8.696], [8.696, 1.7392, 6.9568], [6.9568, 3.4784, 0.0], [6.9568, 5.2176, 1.7392], [8.696, 3.4784, 1.7392], [8.696, 5.2176, 0.0], [6.9568, 3.4784, 3.4784], [6.9568, 5.2176, 5.2176], [8.696, 3.4784, 5.2176], [8.696, 5.2176, 3.4784], [6.9568, 3.4784, 6.9568], [6.9568, 5.2176, 8.696], [8.696, 3.4784, 8.696], [8.696, 5.2176, 6.9568], [6.9568, 6.9568, 0.0], [6.9568, 8.696, 1.7392], [8.696, 6.9568, 1.7392], [8.696, 8.696, 0.0], [6.9568, 6.9568, 3.4784], [6.9568, 8.696, 5.2176], [8.696, 6.9568, 5.2176], [8.696, 8.696, 3.4784], [6.9568, 6.9568, 6.9568], [6.9568, 8.696, 8.696], [8.696, 6.9568, 8.696], [8.696, 8.696, 6.9568]]}, "relaxed_by_dft_angstrom": {"symbols": ["Ni", "Ni", "Ni", "Ni", "Ni", "Ni", "Ni", "Ni", "Ni", "Ni", "Ni", "Ni", "Ni", "Ni", "Ni", "Ni", "Ni", "Ni", "Ni", "Ni", "Ni", "Ni", "Ni", "Ni", "Ni", "Ni", "Ni", "Ni", "Ni", "Ni", "Ni", "Ni", "Ni", "Ni", "Ni", "Ni", "Ni", "Ni", "Ni", "Ni", "Ni", "Ni", "Ni", "Ni", "Ni", "Ni", "Ni", "Ni", "Ni", "Ni", "Ni", "Ni", "Ni", "Ni", "Ni", "Ni", "Ni", "Ni", "Ni", "Ni", "Ni", "Ni", "Ni", "Ni", "Ni", "Ni", "Ni", "Ni", "Ni", "Ni", "Ni", "Ni", "Ni", "Ni", "Ni", "Ni", "Ni", "Ni", "Ni", "Ni", "Ni", "Ni", "Ni", "Ni", "Ni", "Ni", "Ni", "Ni", "Ni", "Ni", "Ni", "Ni", "Ni", "Ni", "Ni", "Ni", "Ni", "Ni", "Ni", "Ni", "Ni", "Ni", "Ni", "Ni", "Ni", "Ni", "Ni", "Ni"], "cell": [[10.4352, 0.0, 0.0], [0.0, 10.4352, 0.0], [0.0, 0.0, 10.4352]], "positions": [[-0.0, -0.0, -0.0], [-0.0, 1.7392, 1.7392], [1.7392, -0.0, 1.7392], [1.7392, 1.7392, -0.0], [-0.0, -0.0, 3.4784], [-0.0, 1.7392, 5.2176], [1.7392, -0.0, 5.2176], [1.7392, 1.7392, 3.4784], [-0.0, -0.0, 6.9568], [-0.0, 1.7392, 8.696], [1.7392, -0.0, 8.696], [1.7392, 1.7392, 6.9568], [-0.0, 3.4784, -0.0], [-0.0, 5.2176, 1.7392], [1.7392, 3.4784, 1.7392], [1.7392, 5.2176, -0.0], [-0.0, 3.4784, 3.4784], [-0.0, 5.2176, 5.2176], [1.7392, 3.4784, 5.2176], [1.7392, 5.2176, 3.4784], [-0.0, 3.4784, 6.9568], [-0.0, 5.2176, 8.696], [1.7392, 3.4784, 8.696], [1.7392, 5.2176, 6.9568], [-0.0, 6.9568, -0.0], [-0.0, 8.696, 1.7392], [1.7392, 6.9568, 1.7392], [1.7392, 8.696, -0.0], [-0.0, 6.9568, 3.4784], [-0.0, 8.696, 5.2176], [1.7392, 6.9568, 5.2176], [1.7392, 8.696, 3.4784], [-0.0, 6.9568, 6.9568], [-0.0, 8.696, 8.696], [1.7392, 6.9568, 8.696], [1.7392, 8.696, 6.9568], [3.4784, -0.0, -0.0], [3.4784, 1.7392, 1.7392], [5.2176, -0.0, 1.7392], [5.2176, 1.7392, -0.0], [3.4784, -0.0, 3.4784], [3.4784, 1.7392, 5.2176], [5.2176, -0.0, 5.2176], [5.2176, 1.7392, 3.4784], [3.4784, -0.0, 6.9568], [3.4784, 1.7392, 8.696], [5.2176, -0.0, 8.696], [5.2176, 1.7392, 6.9568], [3.4784, 3.4784, -0.0], [3.4784, 5.2176, 1.7392], [5.2176, 3.4784, 1.7392], [5.2176, 5.2176, -0.0], [3.4784, 3.4784, 3.4784], [3.4784, 5.2176, 5.2176], [5.2176, 3.4784, 5.2176], [5.2176, 5.2176, 3.4784], [3.4784, 3.4784, 6.9568], [3.4784, 5.2176, 8.696], [5.2176, 3.4784, 8.696], [5.2176, 5.2176, 6.9568], [3.4784, 6.9568, -0.0], [3.4784, 8.696, 1.7392], [5.2176, 6.9568, 1.7392], [5.2176, 8.696, -0.0], [3.4784, 6.9568, 3.4784], [3.4784, 8.696, 5.2176], [5.2176, 6.9568, 5.2176], [5.2176, 8.696, 3.4784], [3.4784, 6.9568, 6.9568], [3.4784, 8.696, 8.696], [5.2176, 6.9568, 8.696], [5.2176, 8.696, 6.9568], [6.9568, -0.0, -0.0], [6.9568, 1.7392, 1.7392], [8.696, -0.0, 1.7392], [8.696, 1.7392, -0.0], [6.9568, -0.0, 3.4784], [6.9568, 1.7392, 5.2176], [8.696, -0.0, 5.2176], [8.696, 1.7392, 3.4784], [6.9568, -0.0, 6.9568], [6.9568, 1.7392, 8.696], [8.696, -0.0, 8.696], [8.696, 1.7392, 6.9568], [6.9568, 3.4784, -0.0], [6.9568, 5.2176, 1.7392], [8.696, 3.4784, 1.7392], [8.696, 5.2176, -0.0], [6.9568, 3.4784, 3.4784], [6.9568, 5.2176, 5.2176], [8.696, 3.4784, 5.2176], [8.696, 5.2176, 3.4784], [6.9568, 3.4784, 6.9568], [6.9568, 5.2176, 8.696], [8.696, 3.4784, 8.696], [8.696, 5.2176, 6.9568], [6.9568, 6.9568, -0.0], [6.9568, 8.696, 1.7392], [8.696, 6.9568, 1.7392], [8.696, 8.696, -0.0], [6.9568, 6.9568, 3.4784], [6.9568, 8.696, 5.2176], [8.696, 6.9568, 5.2176], [8.696, 8.696, 3.4784], [6.9568, 6.9568, 6.9568], [6.9568, 8.696, 8.696], [8.696, 6.9568, 8.696], [8.696, 8.696, 6.9568]]}}, {"cell": "grain with one Tl", "site": "in place of one Ni, 12 neighbours at 2.56 Å and the next at 3.48", "energy_from_the_grain_eV": 0.0, "dft_version": "0.2.0", "k_mesh": [6, 6, 6], "energy_eV": -636902.2460651853, "stress_GPa": [[-2.174, 0.0, -0.0], [0.0, -2.174, -0.0], [-0.0, -0.0, -2.174]], "total_site_moment_bohr_magnetons": 83.97, "start_made_by": "relaxation in the learned potential PET-OMat", "start_angstrom": {"symbols": ["Tl", "Ni", "Ni", "Ni", "Ni", "Ni", "Ni", "Ni", "Ni", "Ni", "Ni", "Ni", "Ni", "Ni", "Ni", "Ni", "Ni", "Ni", "Ni", "Ni", "Ni", "Ni", "Ni", "Ni", "Ni", "Ni", "Ni", "Ni", "Ni", "Ni", "Ni", "Ni", "Ni", "Ni", "Ni", "Ni", "Ni", "Ni", "Ni", "Ni", "Ni", "Ni", "Ni", "Ni", "Ni", "Ni", "Ni", "Ni", "Ni", "Ni", "Ni", "Ni", "Ni", "Ni", "Ni", "Ni", "Ni", "Ni", "Ni", "Ni", "Ni", "Ni", "Ni", "Ni", "Ni", "Ni", "Ni", "Ni", "Ni", "Ni", "Ni", "Ni", "Ni", "Ni", "Ni", "Ni", "Ni", "Ni", "Ni", "Ni", "Ni", "Ni", "Ni", "Ni", "Ni", "Ni", "Ni", "Ni", "Ni", "Ni", "Ni", "Ni", "Ni", "Ni", "Ni", "Ni", "Ni", "Ni", "Ni", "Ni", "Ni", "Ni", "Ni", "Ni", "Ni", "Ni", "Ni", "Ni"], "cell": [[10.4352, 0.0, 0.0], [0.0, 10.4352, 0.0], [0.0, 0.0, 10.4352]], "positions": [[0.001142, 0.002503, 0.005775], [0.001142, 1.814561, 1.817833], [1.813199, 0.002503, 1.817833], [1.813199, 1.814561, 0.005775], [0.001142, 0.002503, 3.488945], [0.001142, 1.745131, 5.223375], [1.743769, 0.002503, 5.223375], [1.751247, 1.752608, 3.500498], [0.001142, 0.002503, 6.957805], [0.001142, 1.814561, 8.628918], [1.813199, 0.002503, 8.628918], [1.751247, 1.752608, 6.946253], [0.001142, 3.485673, 0.005775], [0.001142, 5.220103, 1.748403], [1.751247, 3.497226, 1.755881], [1.743769, 5.220103, 0.005775], [0.001142, 3.50484, 3.508112], [0.001142, 5.220103, 5.223375], [1.747595, 3.486848, 5.223375], [1.747595, 5.220103, 3.49012], [0.001142, 3.50484, 6.938638], [0.001142, 5.220103, 8.698348], [1.751247, 3.497226, 8.69087], [1.747595, 5.220103, 6.956631], [0.001142, 6.954533, 0.005775], [0.001142, 8.625646, 1.817833], [1.751247, 6.942981, 1.755881], [1.813199, 8.625646, 0.005775], [0.001142, 6.935366, 3.508112], [0.001142, 8.695075, 5.223375], [1.747595, 6.953358, 5.223375], [1.751247, 8.687598, 3.500498], [0.001142, 6.935366, 6.938638], [0.001142, 8.625646, 8.628918], [1.751247, 6.942981, 8.69087], [1.751247, 8.687598, 6.946253], [3.484312, 0.002503, 0.005775], [3.495864, 1.752608, 1.755881], [5.218742, 0.002503, 1.748403], [5.218742, 1.745131, 0.005775], [3.503479, 0.002503, 3.508112], [3.485486, 1.748956, 5.223375], [5.218742, 0.002503, 5.223375], [5.218742, 1.748956, 3.49012], [3.503479, 0.002503, 6.938638], [3.495864, 1.752608, 8.69087], [5.218742, 0.002503, 8.698348], [5.218742, 1.748956, 6.956631], [3.503479, 3.50484, 0.005775], [3.485486, 5.220103, 1.752228], [5.218742, 3.486848, 1.752228], [5.218742, 5.220103, 0.005775], [3.484298, 3.48566, 3.488932], [3.484, 5.220103, 5.223375], [5.218742, 3.485361, 5.223375], [5.218742, 5.220103, 3.488633], [3.484298, 3.48566, 6.957819], [3.485486, 5.220103, 8.694522], [5.218742, 3.486848, 8.694522], [5.218742, 5.220103, 6.958117], [3.503479, 6.935366, 0.005775], [3.495864, 8.687598, 1.755881], [5.218742, 6.953358, 1.752228], [5.218742, 8.695075, 0.005775], [3.484298, 6.954547, 3.488932], [3.485486, 8.69125, 5.223375], [5.218742, 6.954845, 5.223375], [5.218742, 8.69125, 3.49012], [3.484298, 6.954547, 6.957819], [3.495864, 8.687598, 8.69087], [5.218742, 6.953358, 8.694522], [5.218742, 8.69125, 6.956631], [6.953172, 0.002503, 0.005775], [6.941619, 1.752608, 1.755881], [8.624284, 0.002503, 1.817833], [8.624284, 1.814561, 0.005775], [6.934005, 0.002503, 3.508112], [6.951997, 1.748956, 5.223375], [8.693714, 0.002503, 5.223375], [8.686236, 1.752608, 3.500498], [6.934005, 0.002503, 6.938638], [6.941619, 1.752608, 8.69087], [8.624284, 0.002503, 8.628918], [8.686236, 1.752608, 6.946253], [6.934005, 3.50484, 0.005775], [6.951997, 5.220103, 1.752228], [8.686236, 3.497226, 1.755881], [8.693714, 5.220103, 0.005775], [6.953185, 3.48566, 3.488932], [6.953484, 5.220103, 5.223375], [8.689889, 3.486848, 5.223375], [8.689889, 5.220103, 3.49012], [6.953185, 3.48566, 6.957819], [6.951997, 5.220103, 8.694522], [8.686236, 3.497226, 8.69087], [8.689889, 5.220103, 6.956631], [6.934005, 6.935366, 0.005775], [6.941619, 8.687598, 1.755881], [8.686236, 6.942981, 1.755881], [8.624284, 8.625646, 0.005775], [6.953185, 6.954547, 3.488932], [6.951997, 8.69125, 5.223375], [8.689889, 6.953358, 5.223375], [8.686236, 8.687598, 3.500498], [6.953185, 6.954547, 6.957819], [6.941619, 8.687598, 8.69087], [8.686236, 6.942981, 8.69087], [8.686236, 8.687598, 6.946253]]}, "relaxed_by_dft_angstrom": {"symbols": ["Tl", "Ni", "Ni", "Ni", "Ni", "Ni", "Ni", "Ni", "Ni", "Ni", "Ni", "Ni", "Ni", "Ni", "Ni", "Ni", "Ni", "Ni", "Ni", "Ni", "Ni", "Ni", "Ni", "Ni", "Ni", "Ni", "Ni", "Ni", "Ni", "Ni", "Ni", "Ni", "Ni", "Ni", "Ni", "Ni", "Ni", "Ni", "Ni", "Ni", "Ni", "Ni", "Ni", "Ni", "Ni", "Ni", "Ni", "Ni", "Ni", "Ni", "Ni", "Ni", "Ni", "Ni", "Ni", "Ni", "Ni", "Ni", "Ni", "Ni", "Ni", "Ni", "Ni", "Ni", "Ni", "Ni", "Ni", "Ni", "Ni", "Ni", "Ni", "Ni", "Ni", "Ni", "Ni", "Ni", "Ni", "Ni", "Ni", "Ni", "Ni", "Ni", "Ni", "Ni", "Ni", "Ni", "Ni", "Ni", "Ni", "Ni", "Ni", "Ni", "Ni", "Ni", "Ni", "Ni", "Ni", "Ni", "Ni", "Ni", "Ni", "Ni", "Ni", "Ni", "Ni", "Ni", "Ni", "Ni"], "cell": [[10.4352, 0.0, 0.0], [0.0, 10.4352, 0.0], [0.0, 0.0, 10.4352]], "positions": [[0.001142, 0.002503, 0.005775], [0.001142, 1.814561, 1.817833], [1.813199, 0.002503, 1.817833], [1.813199, 1.814561, 0.005775], [0.001142, 0.002503, 3.488945], [0.001142, 1.745131, 5.223375], [1.743769, 0.002503, 5.223375], [1.751247, 1.752608, 3.500498], [0.001142, 0.002503, 6.957805], [0.001142, 1.814561, 8.628918], [1.813199, 0.002503, 8.628918], [1.751247, 1.752608, 6.946253], [0.001142, 3.485673, 0.005775], [0.001142, 5.220103, 1.748403], [1.751247, 3.497226, 1.755881], [1.743769, 5.220103, 0.005775], [0.001142, 3.50484, 3.508112], [0.001142, 5.220103, 5.223375], [1.747595, 3.486848, 5.223375], [1.747595, 5.220103, 3.49012], [0.001142, 3.50484, 6.938638], [0.001142, 5.220103, 8.698348], [1.751247, 3.497226, 8.69087], [1.747595, 5.220103, 6.956631], [0.001142, 6.954533, 0.005775], [0.001142, 8.625646, 1.817833], [1.751247, 6.942981, 1.755881], [1.813199, 8.625646, 0.005775], [0.001142, 6.935366, 3.508112], [0.001142, 8.695075, 5.223375], [1.747595, 6.953358, 5.223375], [1.751247, 8.687598, 3.500498], [0.001142, 6.935366, 6.938638], [0.001142, 8.625646, 8.628918], [1.751247, 6.942981, 8.69087], [1.751247, 8.687598, 6.946253], [3.484312, 0.002503, 0.005775], [3.495864, 1.752608, 1.755881], [5.218742, 0.002503, 1.748403], [5.218742, 1.745131, 0.005775], [3.503479, 0.002503, 3.508112], [3.485486, 1.748956, 5.223375], [5.218742, 0.002503, 5.223375], [5.218742, 1.748956, 3.49012], [3.503479, 0.002503, 6.938638], [3.495864, 1.752608, 8.69087], [5.218742, 0.002503, 8.698348], [5.218742, 1.748956, 6.956631], [3.503479, 3.50484, 0.005775], [3.485486, 5.220103, 1.752228], [5.218742, 3.486848, 1.752228], [5.218742, 5.220103, 0.005775], [3.484298, 3.48566, 3.488932], [3.484, 5.220103, 5.223375], [5.218742, 3.485361, 5.223375], [5.218742, 5.220103, 3.488633], [3.484298, 3.48566, 6.957819], [3.485486, 5.220103, 8.694522], [5.218742, 3.486848, 8.694522], [5.218742, 5.220103, 6.958117], [3.503479, 6.935366, 0.005775], [3.495864, 8.687598, 1.755881], [5.218742, 6.953358, 1.752228], [5.218742, 8.695075, 0.005775], [3.484298, 6.954547, 3.488932], [3.485486, 8.69125, 5.223375], [5.218742, 6.954845, 5.223375], [5.218742, 8.69125, 3.49012], [3.484298, 6.954547, 6.957819], [3.495864, 8.687598, 8.69087], [5.218742, 6.953358, 8.694522], [5.218742, 8.69125, 6.956631], [6.953172, 0.002503, 0.005775], [6.941619, 1.752608, 1.755881], [8.624284, 0.002503, 1.817833], [8.624284, 1.814561, 0.005775], [6.934005, 0.002503, 3.508112], [6.951997, 1.748956, 5.223375], [8.693714, 0.002503, 5.223375], [8.686236, 1.752608, 3.500498], [6.934005, 0.002503, 6.938638], [6.941619, 1.752608, 8.69087], [8.624284, 0.002503, 8.628918], [8.686236, 1.752608, 6.946253], [6.934005, 3.50484, 0.005775], [6.951997, 5.220103, 1.752228], [8.686236, 3.497226, 1.755881], [8.693714, 5.220103, 0.005775], [6.953185, 3.48566, 3.488932], [6.953484, 5.220103, 5.223375], [8.689889, 3.486848, 5.223375], [8.689889, 5.220103, 3.49012], [6.953185, 3.48566, 6.957819], [6.951997, 5.220103, 8.694522], [8.686236, 3.497226, 8.69087], [8.689889, 5.220103, 6.956631], [6.934005, 6.935366, 0.005775], [6.941619, 8.687598, 1.755881], [8.686236, 6.942981, 1.755881], [8.624284, 8.625646, 0.005775], [6.953185, 6.954547, 3.488932], [6.951997, 8.69125, 5.223375], [8.689889, 6.953358, 5.223375], [8.686236, 8.687598, 3.500498], [6.953185, 6.954547, 6.957819], [6.941619, 8.687598, 8.69087], [8.686236, 6.942981, 8.69087], [8.686236, 8.687598, 6.946253]]}}, {"cell": "clean Σ5(210) tilt boundary", "dft_version": "0.2.0", "k_mesh": [5, 4, 2], "energy_eV": -514375.4687607335, "stress_GPa": [[2.1371, 0.0001, -0.1348], [0.0001, 3.2277, -0.0637], [-0.1348, -0.0637, -0.5934]], "total_site_moment_bohr_magnetons": 72.12, "start_made_by": "relaxation in the learned potential PET-OMat", "start_angstrom": {"symbols": ["Ni", "Ni", "Ni", "Ni", "Ni", "Ni", "Ni", "Ni", "Ni", "Ni", "Ni", "Ni", "Ni", "Ni", "Ni", "Ni", "Ni", "Ni", "Ni", "Ni", "Ni", "Ni", "Ni", "Ni", "Ni", "Ni", "Ni", "Ni", "Ni", "Ni", "Ni", "Ni", "Ni", "Ni", "Ni", "Ni", "Ni", "Ni", "Ni", "Ni", "Ni", "Ni", "Ni", "Ni", "Ni", "Ni", "Ni", "Ni", "Ni", "Ni", "Ni", "Ni", "Ni", "Ni", "Ni", "Ni", "Ni", "Ni", "Ni", "Ni", "Ni", "Ni", "Ni", "Ni", "Ni", "Ni", "Ni", "Ni", "Ni", "Ni", "Ni", "Ni", "Ni", "Ni", "Ni", "Ni", "Ni", "Ni", "Ni", "Ni", "Ni", "Ni", "Ni", "Ni", "Ni", "Ni", "Ni", "Ni"], "cell": [[6.9568, 0.0, 0.0], [0.0, 7.777939, -0.0], [-0.028987, 1.490772, 17.769768]], "positions": [[1.725689, 1.976491, 14.00694], [3.465594, 3.524766, 14.529342], [1.725414, 5.067471, 15.390601], [1.724205, 2.766764, 16.230009], [3.46329, 4.294978, 16.908952], [6.940482, 1.99427, 17.748361], [1.750888, 2.046204, 0.839851], [3.490792, 3.594479, 1.362253], [3.485547, 1.214253, 2.464736], [1.741833, 2.018969, 4.109696], [1.741341, 7.460923, 3.548519], [6.948535, 8.245686, 12.904457], [1.735941, 1.999016, 11.820674], [3.474649, 3.552001, 11.259497], [3.475516, 1.204352, 10.425096], [1.737266, 2.798121, 9.601908], [1.737673, 8.230225, 8.861344], [3.477462, 2.002513, 8.084547], [1.73902, 3.568457, 7.284646], [1.739609, 1.229714, 6.507849], [3.479215, 2.772849, 5.767285], [3.480165, 0.477648, 4.944097], [3.464889, 5.86546, 14.00694], [5.204794, 7.413736, 14.529342], [3.464614, 8.956441, 15.390601], [3.463405, 6.655733, 16.230009], [5.20249, 8.183947, 16.908952], [1.722882, 5.88324, 17.748361], [3.490088, 5.935173, 0.839851], [5.229992, 7.483448, 1.362253], [5.224747, 5.103223, 2.464736], [3.481033, 5.907939, 4.109696], [3.480541, 3.571954, 3.548519], [1.730935, 4.356716, 12.904457], [3.475141, 5.887986, 11.820674], [5.213849, 7.44097, 11.259497], [5.214716, 5.093322, 10.425096], [3.476466, 6.68709, 9.601908], [3.476873, 4.341256, 8.861344], [5.216662, 5.891482, 8.084547], [3.47822, 7.457426, 7.284646], [3.478809, 5.118683, 6.507849], [5.218415, 6.661819, 5.767285], [5.219365, 4.366617, 4.944097], [5.204089, 1.976491, 14.00694], [6.943994, 3.524766, 14.529342], [5.203814, 5.067471, 15.390601], [5.202605, 2.766764, 16.230009], [6.94169, 4.294978, 16.908952], [3.462082, 1.99427, 17.748361], [5.229288, 2.046204, 0.839851], [6.969192, 3.594479, 1.362253], [6.963947, 1.214253, 2.464736], [5.220233, 2.018969, 4.109696], [5.219741, 7.460923, 3.548519], [3.470135, 8.245686, 12.904457], [5.214341, 1.999016, 11.820674], [6.953049, 3.552001, 11.259497], [6.953916, 1.204352, 10.425096], [5.215666, 2.798121, 9.601908], [5.216073, 8.230225, 8.861344], [6.955862, 2.002513, 8.084547], [5.21742, 3.568457, 7.284646], [5.218009, 1.229714, 6.507849], [6.957615, 2.772849, 5.767285], [6.958565, 0.477648, 4.944097], [6.943289, 5.86546, 14.00694], [1.726394, 7.413736, 14.529342], [6.943014, 8.956441, 15.390601], [6.941805, 6.655733, 16.230009], [1.72409, 8.183947, 16.908952], [5.201282, 5.88324, 17.748361], [6.968488, 5.935173, 0.839851], [1.751592, 7.483448, 1.362253], [1.746347, 5.103223, 2.464736], [6.959433, 5.907939, 4.109696], [6.958941, 3.571954, 3.548519], [5.209335, 4.356716, 12.904457], [6.953541, 5.887986, 11.820674], [1.735449, 7.44097, 11.259497], [1.736316, 5.093322, 10.425096], [6.954866, 6.68709, 9.601908], [6.955273, 4.341256, 8.861344], [1.738262, 5.891482, 8.084547], [6.95662, 7.457426, 7.284646], [6.957209, 5.118683, 6.507849], [1.740015, 6.661819, 5.767285], [1.740965, 4.366617, 4.944097]]}, "relaxed_by_dft_angstrom": {"symbols": ["Ni", "Ni", "Ni", "Ni", "Ni", "Ni", "Ni", "Ni", "Ni", "Ni", "Ni", "Ni", "Ni", "Ni", "Ni", "Ni", "Ni", "Ni", "Ni", "Ni", "Ni", "Ni", "Ni", "Ni", "Ni", "Ni", "Ni", "Ni", "Ni", "Ni", "Ni", "Ni", "Ni", "Ni", "Ni", "Ni", "Ni", "Ni", "Ni", "Ni", "Ni", "Ni", "Ni", "Ni", "Ni", "Ni", "Ni", "Ni", "Ni", "Ni", "Ni", "Ni", "Ni", "Ni", "Ni", "Ni", "Ni", "Ni", "Ni", "Ni", "Ni", "Ni", "Ni", "Ni", "Ni", "Ni", "Ni", "Ni", "Ni", "Ni", "Ni", "Ni", "Ni", "Ni", "Ni", "Ni", "Ni", "Ni", "Ni", "Ni", "Ni", "Ni", "Ni", "Ni", "Ni", "Ni", "Ni", "Ni"], "cell": [[6.9568, 0.0, 0.0], [0.0, 7.777939, 0.0], [-0.028987, 1.490772, 17.769768]], "positions": [[1.725985, 1.972552, 14.000252], [3.465675, 3.532944, 14.53777], [1.725301, 5.07047, 15.395501], [1.724402, 2.764962, 16.223142], [3.463093, 4.296779, 16.915819], [6.940594, 1.991271, 17.74346], [1.750807, 2.038026, 0.831423], [3.490496, 3.598417, 1.368941], [3.485881, 1.221099, 2.466996], [1.742325, 2.009432, 4.12137], [1.741879, 7.462393, 3.549347], [6.948201, 8.238841, 12.902197], [1.735403, 1.997546, 11.819846], [3.474157, 3.561537, 11.247823], [3.475233, 1.210341, 10.416541], [1.736974, 2.797215, 9.600503], [1.737571, 8.229402, 8.856808], [3.477402, 2.004237, 8.085435], [1.739079, 3.566733, 7.283758], [1.739711, 1.230537, 6.512385], [3.479508, 2.773755, 5.76869], [3.480449, 0.471659, 4.952652], [3.465185, 5.861522, 14.000252], [5.204875, 7.421913, 14.53777], [3.464501, 8.95944, 15.395501], [3.463602, 6.653932, 16.223142], [5.202293, 8.185749, 16.915819], [1.722994, 5.880241, 17.74346], [3.490007, 5.926995, 0.831423], [5.229696, 7.487387, 1.368941], [5.225081, 5.110068, 2.466996], [3.481525, 5.898402, 4.12137], [3.481079, 3.573424, 3.549347], [1.730601, 4.349871, 12.902197], [3.474603, 5.886515, 11.819846], [5.213357, 7.450507, 11.247823], [5.214433, 5.09931, 10.416541], [3.476174, 6.686184, 9.600503], [3.476771, 4.340433, 8.856808], [5.216602, 5.893207, 8.085435], [3.478279, 7.455702, 7.283758], [3.478911, 5.119506, 6.512385], [5.218708, 6.662724, 5.76869], [5.219649, 4.360629, 4.952652], [5.204385, 1.972552, 14.000252], [6.944075, 3.532944, 14.53777], [5.203701, 5.07047, 15.395501], [5.202802, 2.764962, 16.223142], [6.941493, 4.296779, 16.915819], [3.462194, 1.991271, 17.74346], [5.229207, 2.038026, 0.831423], [6.968896, 3.598417, 1.368941], [6.964281, 1.221099, 2.466996], [5.220725, 2.009432, 4.12137], [5.220279, 7.462393, 3.549347], [3.469801, 8.238841, 12.902197], [5.213803, 1.997546, 11.819846], [6.952557, 3.561537, 11.247823], [6.953633, 1.210341, 10.416541], [5.215374, 2.797215, 9.600503], [5.215971, 8.229402, 8.856808], [6.955802, 2.004237, 8.085435], [5.217479, 3.566733, 7.283758], [5.218111, 1.230537, 6.512385], [6.957908, 2.773755, 5.76869], [6.958849, 0.471659, 4.952652], [6.943585, 5.861522, 14.000252], [1.726475, 7.421913, 14.53777], [6.942901, 8.95944, 15.395501], [6.942002, 6.653932, 16.223142], [1.723893, 8.185749, 16.915819], [5.201394, 5.880241, 17.74346], [6.968407, 5.926995, 0.831423], [1.751296, 7.487387, 1.368941], [1.746681, 5.110068, 2.466996], [6.959925, 5.898402, 4.12137], [6.959479, 3.573424, 3.549347], [5.209001, 4.349871, 12.902197], [6.953003, 5.886515, 11.819846], [1.734957, 7.450507, 11.247823], [1.736033, 5.09931, 10.416541], [6.954574, 6.686184, 9.600503], [6.955171, 4.340433, 8.856808], [1.738202, 5.893207, 8.085435], [6.956679, 7.455702, 7.283758], [6.957311, 5.119506, 6.512385], [1.740308, 6.662724, 5.76869], [1.741249, 4.360629, 4.952652]]}}, {"cell": "Σ5(210) tilt boundary with one Tl", "site": "in place of one Ni, 0.0 Å from site 3, 12 neighbours at 2.64–2.69 Å and the next at 3.48", "energy_from_the_grain_eV": -1.347, "dft_version": "0.2.0", "k_mesh": [5, 4, 2], "energy_eV": -519988.28427619854, "stress_GPa": [[0.2219, -0.0, -0.1402], [-0.0, 1.3321, -0.0609], [-0.1402, -0.0609, -3.0844]], "total_site_moment_bohr_magnetons": 69.74, "start_made_by": "relaxation in the learned potential PET-OMat", "start_angstrom": {"symbols": ["Ni", "Ni", "Ni", "Ni", "Ni", "Ni", "Ni", "Ni", "Ni", "Ni", "Ni", "Ni", "Ni", "Ni", "Ni", "Ni", "Ni", "Ni", "Ni", "Ni", "Ni", "Ni", "Ni", "Ni", "Ni", "Ni", "Ni", "Ni", "Ni", "Ni", "Ni", "Ni", "Ni", "Ni", "Ni", "Ni", "Ni", "Ni", "Ni", "Ni", "Ni", "Ni", "Ni", "Ni", "Ni", "Ni", "Ni", "Ni", "Ni", "Ni", "Ni", "Ni", "Ni", "Ni", "Ni", "Tl", "Ni", "Ni", "Ni", "Ni", "Ni", "Ni", "Ni", "Ni", "Ni", "Ni", "Ni", "Ni", "Ni", "Ni", "Ni", "Ni", "Ni", "Ni", "Ni", "Ni", "Ni", "Ni", "Ni", "Ni", "Ni", "Ni", "Ni", "Ni", "Ni", "Ni", "Ni", "Ni"], "cell": [[6.9568, 0.0, 0.0], [0.0, 7.777939, 0.0], [-0.028987, 1.490772, 17.769768]], "positions": [[1.641132, 2.017408, 14.034497], [3.466, 3.504374, 14.567704], [1.722191, 5.065679, 15.429018], [1.722595, 2.775413, 16.272993], [3.464022, 4.30677, 16.939567], [6.941301, 2.009707, 17.791911], [1.748704, 2.060166, 0.874721], [3.490549, 3.61394, 1.382528], [3.485244, 1.231017, 2.488513], [1.741537, 2.018083, 4.113767], [1.741531, 7.465952, 3.567195], [6.94804, 8.210332, 12.911569], [1.643585, 2.029889, 11.800671], [3.474078, 3.517173, 11.234036], [3.475714, 1.239697, 10.338999], [1.735024, 2.789727, 9.567158], [1.739249, 8.226918, 8.807624], [3.477213, 2.008311, 8.044573], [1.740024, 3.566733, 7.262319], [1.739149, 1.232643, 6.48811], [3.479118, 2.777174, 5.754098], [3.479656, 0.476533, 4.951289], [3.465234, 5.797173, 14.032454], [5.256389, 7.411484, 14.672096], [3.464696, 9.007492, 15.488779], [3.464468, 6.663197, 16.249532], [5.199941, 8.198202, 16.978252], [1.728373, 5.892003, 17.770353], [3.490581, 5.943927, 0.865174], [5.228568, 7.510052, 1.402151], [5.221639, 5.11692, 2.481632], [3.481086, 5.904539, 4.122255], [3.479976, 3.582488, 3.553184], [1.716377, 4.334409, 12.908999], [3.474051, 5.803469, 11.79759], [5.26318, 7.428655, 11.131235], [5.216215, 5.079296, 10.394506], [3.475903, 6.678053, 9.5857], [3.476381, 4.331645, 8.842433], [5.210967, 5.884942, 8.069774], [3.477801, 7.451513, 7.267754], [3.478505, 5.11737, 6.501598], [5.217205, 6.660406, 5.767074], [5.219358, 4.366396, 4.946621], [5.290883, 2.01883, 14.034913], [6.944978, 3.579177, 14.607637], [5.20791, 5.065217, 15.428395], [5.206182, 2.775322, 16.27349], [6.94202, 4.304111, 16.962425], [3.462962, 2.021055, 17.799363], [5.23205, 2.060205, 0.875628], [6.969503, 3.625223, 1.387025], [6.96482, 1.228743, 2.488085], [5.220465, 2.018154, 4.113138], [5.218218, 7.466531, 3.567378], [3.470012, 8.226198, 12.909137], [5.30406, 2.029808, 11.801037], [6.952378, 3.59428, 11.188881], [6.953263, 1.205486, 10.349014], [5.216655, 2.789964, 9.567231], [5.213874, 8.22668, 8.807649], [6.955454, 2.003024, 8.051699], [5.215752, 3.56685, 7.262402], [5.217871, 1.232532, 6.487868], [6.957418, 2.776999, 5.756946], [6.958374, 0.476324, 4.949722], [6.943855, 5.867743, 14.010564], [1.675498, 7.411657, 14.671292], [6.943213, 8.971396, 15.477268], [6.942717, 6.646307, 16.281803], [1.727372, 8.198113, 16.978128], [5.197491, 5.891596, 17.770429], [6.968616, 5.947385, 0.874457], [1.753237, 7.509971, 1.401779], [1.749867, 5.117606, 2.482012], [6.959132, 5.905071, 4.117448], [6.958454, 3.58076, 3.554903], [5.223225, 4.333895, 12.909148], [6.952446, 5.879525, 11.818669], [1.684962, 7.428085, 11.130443], [1.733954, 5.078907, 10.39468], [6.954183, 6.658172, 9.554889], [6.955064, 4.331669, 8.820041], [1.742952, 5.884941, 8.069754], [6.956243, 7.452552, 7.261934], [6.956841, 5.119982, 6.497524], [1.740808, 6.660428, 5.767057], [1.740437, 4.366622, 4.94658]]}, "relaxed_by_dft_angstrom": {"symbols": ["Ni", "Ni", "Ni", "Ni", "Ni", "Ni", "Ni", "Ni", "Ni", "Ni", "Ni", "Ni", "Ni", "Ni", "Ni", "Ni", "Ni", "Ni", "Ni", "Ni", "Ni", "Ni", "Ni", "Ni", "Ni", "Ni", "Ni", "Ni", "Ni", "Ni", "Ni", "Ni", "Ni", "Ni", "Ni", "Ni", "Ni", "Ni", "Ni", "Ni", "Ni", "Ni", "Ni", "Ni", "Ni", "Ni", "Ni", "Ni", "Ni", "Ni", "Ni", "Ni", "Ni", "Ni", "Ni", "Tl", "Ni", "Ni", "Ni", "Ni", "Ni", "Ni", "Ni", "Ni", "Ni", "Ni", "Ni", "Ni", "Ni", "Ni", "Ni", "Ni", "Ni", "Ni", "Ni", "Ni", "Ni", "Ni", "Ni", "Ni", "Ni", "Ni", "Ni", "Ni", "Ni", "Ni", "Ni", "Ni"], "cell": [[6.9568, 0.0, 0.0], [0.0, 7.777939, 0.0], [-0.028987, 1.490772, 17.769768]], "positions": [[1.640768, 2.021037, 14.033122], [3.465784, 3.506509, 14.568712], [1.722259, 5.067941, 15.429275], [1.723277, 2.776871, 16.272967], [3.463357, 4.306068, 16.940644], [6.940731, 2.009713, 17.789874], [1.750205, 2.057344, 0.875195], [3.49079, 3.61035, 1.384573], [3.485964, 1.22796, 2.485892], [1.74237, 2.019942, 4.113025], [1.741529, 7.46788, 3.565851], [6.948227, 8.220639, 12.911152], [1.645234, 2.033119, 11.803198], [3.474081, 3.519209, 11.231644], [3.475317, 1.239084, 10.34666], [1.736282, 2.791342, 9.568262], [1.740003, 8.227913, 8.810904], [3.47723, 2.007962, 8.046965], [1.74027, 3.567619, 7.262407], [1.739266, 1.232837, 6.489064], [3.479324, 2.777274, 5.755326], [3.480219, 0.478348, 4.949598], [3.465513, 5.79482, 14.033922], [5.259778, 7.404689, 14.674565], [3.464374, 9.006548, 15.481054], [3.463844, 6.662346, 16.251986], [5.1994, 8.198411, 16.974252], [1.727123, 5.891431, 17.772047], [3.490125, 5.942011, 0.865795], [5.228933, 7.505649, 1.400323], [5.221238, 5.115027, 2.481784], [3.481329, 5.906915, 4.119992], [3.480917, 3.584017, 3.555197], [1.712967, 4.338465, 12.90974], [3.474217, 5.79905, 11.797462], [5.266145, 7.421501, 11.128607], [5.216763, 5.080269, 10.394636], [3.475871, 6.677481, 9.585407], [3.476488, 4.332038, 8.840321], [5.211673, 5.88622, 8.069388], [3.477991, 7.452622, 7.268382], [3.478602, 5.118251, 6.499025], [5.216865, 6.661966, 5.765627], [5.220613, 4.368444, 4.94554], [5.290996, 2.021904, 14.03313], [6.944384, 3.572196, 14.608152], [5.20733, 5.067641, 15.429175], [5.204212, 2.776775, 16.273005], [6.941735, 4.306237, 16.960094], [3.46227, 2.017523, 17.796794], [5.229984, 2.057353, 0.875006], [6.969013, 3.618415, 1.388232], [6.964257, 1.227783, 2.485798], [5.220499, 2.019919, 4.113165], [5.220062, 7.467818, 3.56586], [3.469868, 8.222925, 12.909763], [5.302543, 2.032251, 11.80321], [6.95228, 3.586219, 11.189947], [6.953391, 1.205977, 10.352793], [5.215644, 2.791403, 9.568334], [5.213168, 8.227818, 8.810988], [6.955606, 2.003897, 8.054842], [5.215822, 3.567589, 7.262425], [5.21816, 1.232791, 6.489144], [6.957679, 2.777387, 5.758224], [6.958615, 0.478452, 4.949255], [6.943939, 5.866883, 14.011893], [1.67158, 7.404963, 14.673825], [6.943154, 8.972476, 15.475232], [6.942305, 6.650285, 16.282263], [1.727084, 8.198313, 16.974233], [5.197696, 5.891549, 17.771961], [6.968498, 5.944549, 0.875994], [1.752388, 7.505604, 1.400319], [1.750541, 5.114975, 2.481693], [6.959804, 5.907423, 4.114852], [6.959236, 3.581533, 3.556051], [5.226685, 4.338427, 12.909449], [6.952682, 5.87854, 11.818963], [1.682244, 7.421275, 11.127796], [1.733053, 5.079959, 10.394686], [6.954195, 6.662449, 9.556076], [6.954885, 4.334584, 8.821273], [1.742519, 5.88624, 8.06944], [6.956436, 7.454265, 7.261689], [6.957084, 5.120312, 6.496404], [1.741593, 6.661971, 5.765597], [1.73984, 4.368385, 4.945484]]}}, {"cell": "Σ5(210) tilt boundary with one Tl", "site": "in place of one Ni, 0.4 Å from site 2, 12 neighbours at 2.52–2.99 Å and the next at 3.21", "energy_from_the_grain_eV": -0.924, "dft_version": "0.2.0", "k_mesh": [5, 4, 2], "energy_eV": -519987.897154212, "stress_GPa": [[0.0216, 0.0042, -0.1352], [0.0042, 0.9339, 0.3154], [-0.1352, 0.3154, -2.3003]], "total_site_moment_bohr_magnetons": 69.72, "start_made_by": "relaxation in the learned potential PET-OMat", "start_angstrom": {"symbols": ["Ni", "Tl", "Ni", "Ni", "Ni", "Ni", "Ni", "Ni", "Ni", "Ni", "Ni", "Ni", "Ni", "Ni", "Ni", "Ni", "Ni", "Ni", "Ni", "Ni", "Ni", "Ni", "Ni", "Ni", "Ni", "Ni", "Ni", "Ni", "Ni", "Ni", "Ni", "Ni", "Ni", "Ni", "Ni", "Ni", "Ni", "Ni", "Ni", "Ni", "Ni", "Ni", "Ni", "Ni", "Ni", "Ni", "Ni", "Ni", "Ni", "Ni", "Ni", "Ni", "Ni", "Ni", "Ni", "Ni", "Ni", "Ni", "Ni", "Ni", "Ni", "Ni", "Ni", "Ni", "Ni", "Ni", "Ni", "Ni", "Ni", "Ni", "Ni", "Ni", "Ni", "Ni", "Ni", "Ni", "Ni", "Ni", "Ni", "Ni", "Ni", "Ni", "Ni", "Ni", "Ni", "Ni", "Ni", "Ni"], "cell": [[6.9568, 0.0, 0.0], [0.0, 7.777939, 0.0], [-0.028987, 1.490772, 17.769768]], "positions": [[1.542944, 1.796551, 14.01363], [3.468753, 3.415561, 14.18093], [1.717113, 5.043087, 15.439203], [1.705259, 2.68669, 16.252664], [3.462958, 4.225809, 16.95017], [6.940506, 1.934278, 17.809947], [1.754087, 1.979659, 0.846051], [3.490241, 3.527298, 1.404597], [3.485202, 1.208872, 2.486741], [1.743693, 2.048325, 4.122577], [1.740276, 7.503993, 3.572571], [6.948159, 8.137414, 12.870088], [1.728324, 2.065239, 11.834962], [3.475101, 3.620483, 11.208499], [3.475732, 1.270267, 10.420704], [1.742059, 2.841428, 9.591314], [1.740392, 8.279551, 8.852635], [3.477477, 2.048597, 8.082778], [1.740048, 3.610711, 7.280509], [1.739448, 1.274581, 6.51345], [3.479361, 2.813361, 5.774792], [3.480191, 0.512434, 4.963117], [3.46319, 5.969257, 14.000928], [5.239589, 7.350859, 14.60558], [3.46426, 8.840284, 15.406358], [3.463229, 6.569607, 16.277929], [5.181216, 8.109163, 16.973612], [1.725464, 5.813554, 17.789874], [3.489618, 5.864729, 0.881955], [5.2197, 7.434484, 1.403474], [5.228546, 5.094761, 2.494455], [3.481347, 5.93867, 4.117784], [3.480582, 3.616016, 3.572912], [1.574134, 4.46624, 12.798986], [3.475123, 5.921823, 11.813682], [5.190943, 7.505614, 11.228376], [5.214378, 5.159324, 10.379606], [3.476144, 6.738045, 9.589643], [3.476884, 4.391247, 8.836835], [5.215754, 5.94395, 8.071163], [3.478255, 7.502037, 7.282508], [3.478951, 5.164732, 6.506431], [5.218782, 6.704684, 5.77129], [5.220073, 4.401204, 4.962345], [5.388155, 1.792307, 14.013525], [6.942283, 3.510127, 14.582521], [5.211022, 5.044439, 15.438565], [5.221537, 2.686229, 16.252358], [6.940877, 4.231511, 16.950453], [3.462241, 1.928437, 17.755745], [5.22523, 1.979496, 0.845839], [6.968621, 3.535446, 1.399985], [6.963671, 1.213419, 2.491704], [5.218703, 2.04839, 4.122773], [5.220739, 7.504357, 3.572664], [3.470359, 8.259147, 12.915167], [5.221857, 2.065219, 11.834476], [6.953212, 3.604782, 11.15694], [6.954331, 1.248832, 10.41841], [5.210627, 2.841324, 9.590965], [5.213612, 8.279375, 8.852596], [6.95592, 2.04886, 8.088118], [5.216514, 3.610819, 7.280504], [5.218311, 1.274512, 6.513492], [6.957763, 2.813045, 5.777565], [6.958746, 0.514539, 4.961788], [6.944123, 5.832561, 14.015739], [1.69009, 7.352936, 14.606401], [6.94272, 8.868114, 15.544407], [6.942021, 6.580124, 16.281626], [1.744696, 8.109192, 16.973979], [5.19883, 5.81351, 17.789706], [6.967916, 5.873228, 0.870747], [1.760701, 7.434582, 1.403373], [1.742096, 5.095238, 2.494675], [6.959558, 5.937487, 4.119334], [6.958949, 3.610599, 3.573482], [5.367015, 4.464625, 12.795769], [6.952417, 5.972809, 11.782555], [1.757775, 7.505451, 11.228819], [1.7371, 5.159051, 10.380778], [6.954862, 6.741141, 9.577818], [6.955578, 4.391287, 8.828543], [1.73926, 5.943784, 8.071358], [6.956748, 7.504382, 7.279562], [6.957311, 5.165306, 6.505699], [1.74007, 6.704603, 5.771367], [1.740555, 4.401218, 4.962312]]}, "relaxed_by_dft_angstrom": {"symbols": ["Ni", "Tl", "Ni", "Ni", "Ni", "Ni", "Ni", "Ni", "Ni", "Ni", "Ni", "Ni", "Ni", "Ni", "Ni", "Ni", "Ni", "Ni", "Ni", "Ni", "Ni", "Ni", "Ni", "Ni", "Ni", "Ni", "Ni", "Ni", "Ni", "Ni", "Ni", "Ni", "Ni", "Ni", "Ni", "Ni", "Ni", "Ni", "Ni", "Ni", "Ni", "Ni", "Ni", "Ni", "Ni", "Ni", "Ni", "Ni", "Ni", "Ni", "Ni", "Ni", "Ni", "Ni", "Ni", "Ni", "Ni", "Ni", "Ni", "Ni", "Ni", "Ni", "Ni", "Ni", "Ni", "Ni", "Ni", "Ni", "Ni", "Ni", "Ni", "Ni", "Ni", "Ni", "Ni", "Ni", "Ni", "Ni", "Ni", "Ni", "Ni", "Ni", "Ni", "Ni", "Ni", "Ni", "Ni", "Ni"], "cell": [[6.9568, 0.0, 0.0], [0.0, 7.777939, 0.0], [-0.028987, 1.490772, 17.769768]], "positions": [[1.549032, 1.804923, 14.013758], [3.467301, 3.423874, 14.196781], [1.713432, 5.049614, 15.438352], [1.701596, 2.687507, 16.260717], [3.462847, 4.228272, 16.951086], [6.940312, 1.936398, 17.807705], [1.753446, 1.986245, 0.85026], [3.490455, 3.535532, 1.403146], [3.485604, 1.208653, 2.484896], [1.742757, 2.043527, 4.12262], [1.741291, 7.499242, 3.570792], [6.947495, 8.139448, 12.875208], [1.727646, 2.058198, 11.835697], [3.474763, 3.611108, 11.209533], [3.474962, 1.267902, 10.421059], [1.741606, 2.840924, 9.592687], [1.739628, 8.278653, 8.85436], [3.477298, 2.046626, 8.084126], [1.739624, 3.609485, 7.282416], [1.739769, 1.273106, 6.51373], [3.479428, 2.812795, 5.776223], [3.480413, 0.510412, 4.961381], [3.464189, 5.99046, 13.997167], [5.243666, 7.356849, 14.595848], [3.464277, 8.839005, 15.411085], [3.463266, 6.570786, 16.277299], [5.183396, 8.110139, 16.968972], [1.72347, 5.817285, 17.788889], [3.489746, 5.872435, 0.878678], [5.219606, 7.435684, 1.400574], [5.226912, 5.092391, 2.49242], [3.481425, 5.932772, 4.116917], [3.481108, 3.606378, 3.572079], [1.575767, 4.468299, 12.790732], [3.475025, 5.923157, 11.813795], [5.191188, 7.498789, 11.229797], [5.214295, 5.153621, 10.386595], [3.475923, 6.734381, 9.588857], [3.476621, 4.390561, 8.840509], [5.21615, 5.941484, 8.073458], [3.47823, 7.500109, 7.282007], [3.478876, 5.163096, 6.507159], [5.218861, 6.703642, 5.77092], [5.219591, 4.398987, 4.961078], [5.382718, 1.803597, 14.013412], [6.943805, 3.507615, 14.574687], [5.215178, 5.050252, 15.438026], [5.225108, 2.687409, 16.260336], [6.941114, 4.237175, 16.94827], [3.462084, 1.934615, 17.757281], [5.226165, 1.986219, 0.850106], [6.968805, 3.537173, 1.39746], [6.963707, 1.207916, 2.489632], [5.220128, 2.043542, 4.122656], [5.220894, 7.499155, 3.570797], [3.470868, 8.262501, 12.908555], [5.222185, 2.057428, 11.834588], [6.952959, 3.598883, 11.168678], [6.954072, 1.247901, 10.420746], [5.210719, 2.840756, 9.592289], [5.213894, 8.278734, 8.854216], [6.955825, 2.047352, 8.087433], [5.216798, 3.609532, 7.282391], [5.217962, 1.273127, 6.513749], [6.957801, 2.812168, 5.776944], [6.958798, 0.51209, 4.960487], [6.943873, 5.830797, 14.01741], [1.686521, 7.357226, 14.596441], [6.942913, 8.87522, 15.535462], [6.941765, 6.588679, 16.277589], [1.742463, 8.110045, 16.969198], [5.20053, 5.817432, 17.788849], [6.96813, 5.876993, 0.871631], [1.761201, 7.435679, 1.400649], [1.744045, 5.092368, 2.492458], [6.959893, 5.932731, 4.118532], [6.959553, 3.607074, 3.571733], [5.365225, 4.464601, 12.788244], [6.951639, 5.970335, 11.782445], [1.756762, 7.498629, 11.231225], [1.736059, 5.153868, 10.387599], [6.954683, 6.742004, 9.579791], [6.955286, 4.389326, 8.834912], [1.738599, 5.941384, 8.073571], [6.956665, 7.502389, 7.279984], [6.957256, 5.163045, 6.507904], [1.740026, 6.703633, 5.770963], [1.741239, 4.398955, 4.961157]]}}, {"cell": "clean Σ9(221) tilt boundary", "dft_version": "0.2.0", "k_mesh": [5, 5, 2], "energy_eV": -561138.5082560682, "stress_GPa": [[1.4584, -0.0, 0.0], [-0.0, -0.1694, -0.0], [0.0, -0.0, -0.5328]], "total_site_moment_bohr_magnetons": 76.3, "start_made_by": "relaxation in the learned potential PET-OMat", "start_angstrom": {"symbols": ["Ni", "Ni", "Ni", "Ni", "Ni", "Ni", "Ni", "Ni", "Ni", "Ni", "Ni", "Ni", "Ni", "Ni", "Ni", "Ni", "Ni", "Ni", "Ni", "Ni", "Ni", "Ni", "Ni", "Ni", "Ni", "Ni", "Ni", "Ni", "Ni", "Ni", "Ni", "Ni", "Ni", "Ni", "Ni", "Ni", "Ni", "Ni", "Ni", "Ni", "Ni", "Ni", "Ni", "Ni", "Ni", "Ni", "Ni", "Ni", "Ni", "Ni", "Ni", "Ni", "Ni", "Ni", "Ni", "Ni", "Ni", "Ni", "Ni", "Ni", "Ni", "Ni", "Ni", "Ni", "Ni", "Ni", "Ni", "Ni", "Ni", "Ni", "Ni", "Ni", "Ni", "Ni", "Ni", "Ni", "Ni", "Ni", "Ni", "Ni", "Ni", "Ni", "Ni", "Ni", "Ni", "Ni", "Ni", "Ni", "Ni", "Ni", "Ni", "Ni", "Ni", "Ni", "Ni", "Ni"], "cell": [[7.378801, -0.0, -0.0], [0.0, 7.378801, -0.0], [0.0, 0.0, 19.057389]], "positions": [[3.07473, 4.954453, 14.376013], [4.304531, 1.265053, 15.427289], [3.07473, 3.251976, 15.909833], [4.304531, 5.379614, 16.408877], [3.07473, 7.372618, 17.054974], [4.304531, 2.057032, 17.678856], [3.07473, 4.133414, 18.191449], [4.304531, 6.157367, 18.790021], [0.61513, 0.814702, 0.331964], [1.84493, 2.904012, 0.885254], [0.61513, 4.940148, 1.484586], [1.84493, 6.964101, 2.083158], [0.61513, 1.661682, 2.595752], [1.84493, 3.724896, 3.219634], [0.61513, 5.717901, 3.86573], [1.84493, 0.466738, 4.364774], [1.84493, 6.941376, 13.893469], [3.07473, 1.690213, 13.394425], [1.84493, 3.683218, 12.748328], [3.07473, 5.746432, 12.124446], [1.84493, 0.444014, 11.611853], [3.07473, 2.467966, 11.013281], [1.84493, 4.504102, 10.413949], [3.07473, 6.593412, 9.860659], [1.84493, 1.250748, 9.261327], [3.07473, 3.2747, 8.662755], [1.84493, 5.351082, 8.150161], [3.07473, 0.035496, 7.526279], [1.84493, 2.0285, 6.880183], [3.07473, 4.156139, 6.381139], [1.84493, 6.143061, 5.898594], [3.07473, 2.453661, 4.847318], [5.534331, 4.954453, 14.376013], [6.764131, 1.265053, 15.427289], [5.534331, 3.251976, 15.909833], [6.764131, 5.379614, 16.408877], [5.534331, 7.372618, 17.054974], [6.764131, 2.057032, 17.678856], [5.534331, 4.133414, 18.191449], [6.764131, 6.157367, 18.790021], [3.07473, 0.814702, 0.331964], [4.304531, 2.904012, 0.885254], [3.07473, 4.940148, 1.484586], [4.304531, 6.964101, 2.083158], [3.07473, 1.661682, 2.595752], [4.304531, 3.724896, 3.219634], [3.07473, 5.717901, 3.86573], [4.304531, 0.466738, 4.364774], [4.304531, 6.941376, 13.893469], [5.534331, 1.690213, 13.394425], [4.304531, 3.683218, 12.748328], [5.534331, 5.746432, 12.124446], [4.304531, 0.444014, 11.611853], [5.534331, 2.467966, 11.013281], [4.304531, 4.504102, 10.413949], [5.534331, 6.593412, 9.860659], [4.304531, 1.250748, 9.261327], [5.534331, 3.2747, 8.662755], [4.304531, 5.351082, 8.150161], [5.534331, 0.035496, 7.526279], [4.304531, 2.0285, 6.880183], [5.534331, 4.156139, 6.381139], [4.304531, 6.143061, 5.898594], [5.534331, 2.453661, 4.847318], [0.61513, 4.954453, 14.376013], [1.84493, 1.265053, 15.427289], [0.61513, 3.251976, 15.909833], [1.84493, 5.379614, 16.408877], [0.61513, 7.372618, 17.054974], [1.84493, 2.057032, 17.678856], [0.61513, 4.133414, 18.191449], [1.84493, 6.157367, 18.790021], [5.534331, 0.814702, 0.331964], [6.764131, 2.904012, 0.885254], [5.534331, 4.940148, 1.484586], [6.764131, 6.964101, 2.083158], [5.534331, 1.661682, 2.595752], [6.764131, 3.724896, 3.219634], [5.534331, 5.717901, 3.86573], [6.764131, 0.466738, 4.364774], [6.764131, 6.941376, 13.893469], [0.61513, 1.690213, 13.394425], [6.764131, 3.683218, 12.748328], [0.61513, 5.746432, 12.124446], [6.764131, 0.444014, 11.611853], [0.61513, 2.467966, 11.013281], [6.764131, 4.504102, 10.413949], [0.61513, 6.593412, 9.860659], [6.764131, 1.250748, 9.261327], [0.61513, 3.2747, 8.662755], [6.764131, 5.351082, 8.150161], [0.61513, 0.035496, 7.526279], [6.764131, 2.0285, 6.880183], [0.61513, 4.156139, 6.381139], [6.764131, 6.143061, 5.898594], [0.61513, 2.453661, 4.847318]]}, "relaxed_by_dft_angstrom": {"symbols": ["Ni", "Ni", "Ni", "Ni", "Ni", "Ni", "Ni", "Ni", "Ni", "Ni", "Ni", "Ni", "Ni", "Ni", "Ni", "Ni", "Ni", "Ni", "Ni", "Ni", "Ni", "Ni", "Ni", "Ni", "Ni", "Ni", "Ni", "Ni", "Ni", "Ni", "Ni", "Ni", "Ni", "Ni", "Ni", "Ni", "Ni", "Ni", "Ni", "Ni", "Ni", "Ni", "Ni", "Ni", "Ni", "Ni", "Ni", "Ni", "Ni", "Ni", "Ni", "Ni", "Ni", "Ni", "Ni", "Ni", "Ni", "Ni", "Ni", "Ni", "Ni", "Ni", "Ni", "Ni", "Ni", "Ni", "Ni", "Ni", "Ni", "Ni", "Ni", "Ni", "Ni", "Ni", "Ni", "Ni", "Ni", "Ni", "Ni", "Ni", "Ni", "Ni", "Ni", "Ni", "Ni", "Ni", "Ni", "Ni", "Ni", "Ni", "Ni", "Ni", "Ni", "Ni", "Ni", "Ni"], "cell": [[7.378801, 0.0, 0.0], [0.0, 7.378801, 0.0], [0.0, 0.0, 19.057389]], "positions": [[3.07473, 4.957067, 14.374823], [4.304531, 1.267666, 15.428479], [3.07473, 3.258985, 15.918489], [4.304531, 5.375549, 16.419784], [3.07473, 7.376169, 17.06123], [4.304531, 2.056796, 17.678115], [3.07473, 4.130511, 18.196071], [4.304531, 6.160526, 18.795124], [0.61513, 0.817953, 0.330651], [1.84493, 2.90076, 0.886568], [0.61513, 4.936989, 1.479484], [1.84493, 6.967003, 2.078536], [0.61513, 1.661918, 2.596492], [1.84493, 3.721346, 3.213377], [0.61513, 5.721965, 3.854824], [1.84493, 0.459728, 4.356119], [1.84493, 6.948386, 13.884813], [3.07473, 1.686149, 13.383518], [1.84493, 3.686769, 12.742072], [3.07473, 5.746197, 12.125187], [1.84493, 0.441111, 11.607231], [3.07473, 2.471125, 11.008178], [1.84493, 4.507354, 10.415262], [3.07473, 6.590161, 9.859345], [1.84493, 1.247589, 9.266429], [3.07473, 3.277603, 8.667377], [1.84493, 5.351318, 8.149421], [3.07473, 0.031945, 7.532536], [1.84493, 2.032565, 6.891089], [3.07473, 4.149129, 6.389794], [1.84493, 6.140448, 5.899784], [3.07473, 2.451047, 4.846129], [5.534331, 4.957067, 14.374823], [6.764131, 1.267666, 15.428479], [5.534331, 3.258985, 15.918489], [6.764131, 5.375549, 16.419784], [5.534331, 7.376169, 17.06123], [6.764131, 2.056796, 17.678115], [5.534331, 4.130511, 18.196071], [6.764131, 6.160526, 18.795124], [3.07473, 0.817953, 0.330651], [4.304531, 2.90076, 0.886568], [3.07473, 4.936989, 1.479484], [4.304531, 6.967003, 2.078536], [3.07473, 1.661918, 2.596492], [4.304531, 3.721346, 3.213377], [3.07473, 5.721965, 3.854824], [4.304531, 0.459728, 4.356119], [4.304531, 6.948386, 13.884813], [5.534331, 1.686149, 13.383518], [4.304531, 3.686769, 12.742072], [5.534331, 5.746197, 12.125187], [4.304531, 0.441111, 11.607231], [5.534331, 2.471125, 11.008178], [4.304531, 4.507354, 10.415262], [5.534331, 6.590161, 9.859345], [4.304531, 1.247589, 9.266429], [5.534331, 3.277603, 8.667377], [4.304531, 5.351318, 8.149421], [5.534331, 0.031945, 7.532536], [4.304531, 2.032565, 6.891089], [5.534331, 4.149129, 6.389794], [4.304531, 6.140448, 5.899784], [5.534331, 2.451047, 4.846129], [0.61513, 4.957067, 14.374823], [1.84493, 1.267666, 15.428479], [0.61513, 3.258985, 15.918489], [1.84493, 5.375549, 16.419784], [0.61513, 7.376169, 17.06123], [1.84493, 2.056796, 17.678115], [0.61513, 4.130511, 18.196071], [1.84493, 6.160526, 18.795124], [5.534331, 0.817953, 0.330651], [6.764131, 2.90076, 0.886568], [5.534331, 4.936989, 1.479484], [6.764131, 6.967003, 2.078536], [5.534331, 1.661918, 2.596492], [6.764131, 3.721346, 3.213377], [5.534331, 5.721965, 3.854824], [6.764131, 0.459728, 4.356119], [6.764131, 6.948386, 13.884813], [0.61513, 1.686149, 13.383518], [6.764131, 3.686769, 12.742072], [0.61513, 5.746197, 12.125187], [6.764131, 0.441111, 11.607231], [0.61513, 2.471125, 11.008178], [6.764131, 4.507354, 10.415262], [0.61513, 6.590161, 9.859345], [6.764131, 1.247589, 9.266429], [0.61513, 3.277603, 8.667377], [6.764131, 5.351318, 8.149421], [0.61513, 0.031945, 7.532536], [6.764131, 2.032565, 6.891089], [0.61513, 4.149129, 6.389794], [6.764131, 6.140448, 5.899784], [0.61513, 2.451047, 4.846129]]}}, {"cell": "Σ9(221) tilt boundary with one Tl", "site": "in place of one Ni, 0.3 Å from site 2, with like sites only 2.46 Å apart, 11 neighbours at 2.42–2.78 Å and the next at 3.18", "energy_from_the_grain_eV": -0.676, "dft_version": "0.2.0", "k_mesh": [5, 5, 2], "energy_eV": -566750.6675759013, "stress_GPa": [[-0.3623, -0.0, -0.0], [-0.0, -2.1562, 0.3743], [-0.0, 0.3743, -2.6908]], "total_site_moment_bohr_magnetons": 74.23, "start_made_by": "relaxation in the learned potential PET-OMat", "start_angstrom": {"symbols": ["Ni", "Ni", "Ni", "Ni", "Ni", "Ni", "Ni", "Ni", "Ni", "Ni", "Ni", "Ni", "Ni", "Ni", "Ni", "Ni", "Ni", "Ni", "Ni", "Ni", "Ni", "Ni", "Ni", "Ni", "Ni", "Ni", "Ni", "Ni", "Ni", "Ni", "Ni", "Ni", "Ni", "Ni", "Ni", "Ni", "Ni", "Ni", "Ni", "Ni", "Ni", "Ni", "Ni", "Ni", "Ni", "Ni", "Ni", "Ni", "Ni", "Ni", "Ni", "Ni", "Ni", "Ni", "Ni", "Ni", "Ni", "Ni", "Ni", "Ni", "Ni", "Ni", "Ni", "Ni", "Ni", "Ni", "Tl", "Ni", "Ni", "Ni", "Ni", "Ni", "Ni", "Ni", "Ni", "Ni", "Ni", "Ni", "Ni", "Ni", "Ni", "Ni", "Ni", "Ni", "Ni", "Ni", "Ni", "Ni", "Ni", "Ni", "Ni", "Ni", "Ni", "Ni", "Ni", "Ni"], "cell": [[7.378801, 0.0, 0.0], [0.0, 7.378801, 0.0], [0.0, 0.0, 19.057389]], "positions": [[3.07103, 5.017608, 14.392373], [4.305475, 1.171318, 15.484071], [3.144315, 3.213488, 15.910048], [4.305475, 5.343848, 16.458686], [3.097665, 7.334067, 17.172544], [4.305475, 2.024808, 17.719226], [3.07242, 4.095641, 18.212651], [4.305475, 6.104472, 18.864018], [0.616074, 0.795687, 0.373755], [1.845133, 2.880616, 0.911498], [0.616074, 4.907266, 1.530629], [1.845142, 6.941518, 2.117803], [0.616074, 1.647075, 2.618125], [1.84637, 3.69614, 3.24921], [0.616074, 5.695173, 3.88669], [1.845695, 0.450054, 4.365306], [1.892653, 7.020316, 13.696437], [3.080819, 1.761267, 13.428872], [1.83412, 3.75276, 12.749044], [3.086197, 5.764737, 12.080974], [1.854522, 0.50073, 11.52879], [3.074648, 2.527263, 11.019588], [1.84792, 4.542034, 10.388004], [3.080665, 6.625697, 9.83417], [1.847509, 1.296486, 9.246569], [3.076478, 3.313542, 8.658171], [1.847916, 5.377883, 8.13118], [3.077377, 0.067411, 7.527094], [1.84661, 2.069044, 6.90116], [3.07669, 4.167436, 6.367172], [1.847731, 6.159887, 5.910114], [3.077751, 2.426512, 4.869806], [5.539919, 5.017608, 14.392373], [6.702092, 1.011048, 15.461492], [5.466634, 3.213488, 15.910048], [6.739869, 5.406885, 16.461814], [5.513284, 7.334067, 17.172544], [6.747714, 2.010598, 17.717038], [5.538529, 4.095641, 18.212651], [6.764415, 6.118159, 18.860244], [3.079192, 0.787899, 0.387742], [4.305475, 2.880955, 0.914663], [3.073374, 4.902099, 1.52394], [4.305475, 6.938959, 2.116793], [3.075674, 1.647978, 2.622859], [4.305475, 3.698111, 3.248018], [3.07625, 5.695782, 3.887073], [4.305475, 0.447404, 4.365729], [4.305475, 6.985437, 13.832333], [5.53013, 1.761267, 13.428872], [4.305475, 3.742733, 12.752545], [5.524752, 5.764737, 12.080974], [4.305475, 0.493899, 11.60424], [5.536302, 2.527263, 11.019588], [4.305475, 4.535412, 10.392764], [5.530285, 6.625697, 9.83417], [4.305475, 1.29241, 9.275658], [5.534471, 3.313542, 8.658171], [4.305475, 5.375729, 8.136359], [5.533572, 0.067411, 7.527094], [4.305475, 2.065593, 6.910259], [5.534259, 4.167436, 6.367172], [4.305475, 6.159698, 5.913655], [5.533198, 2.426512, 4.869806], [0.616074, 5.247435, 14.338466], [1.908858, 1.011048, 15.461492], [0.616074, 3.184562, 15.605027], [1.87108, 5.406885, 16.461814], [0.616074, 7.342708, 17.160982], [1.863236, 2.010598, 17.717038], [0.616074, 4.106335, 18.230552], [1.846535, 6.118159, 18.860244], [5.531758, 0.787899, 0.387742], [6.765817, 2.880616, 0.911498], [5.537575, 4.902099, 1.52394], [6.765807, 6.941518, 2.117803], [5.535276, 1.647978, 2.622859], [6.76458, 3.69614, 3.24921], [5.534699, 5.695782, 3.887073], [6.765254, 0.450054, 4.365306], [6.718296, 7.020316, 13.696437], [0.616074, 1.672083, 13.328022], [6.776829, 3.75276, 12.749044], [0.616074, 5.793371, 12.039198], [6.756427, 0.50073, 11.52879], [0.616074, 2.530168, 10.995209], [6.763029, 4.542034, 10.388004], [0.616074, 6.631412, 9.807232], [6.76344, 1.296486, 9.246569], [0.616074, 3.318234, 8.652079], [6.763033, 5.377883, 8.13118], [0.616074, 0.070286, 7.51194], [6.76434, 2.069044, 6.90116], [0.616074, 4.169425, 6.362313], [6.763219, 6.159887, 5.910114], [0.616074, 2.426362, 4.866966]]}, "relaxed_by_dft_angstrom": {"symbols": ["Ni", "Ni", "Ni", "Ni", "Ni", "Ni", "Ni", "Ni", "Ni", "Ni", "Ni", "Ni", "Ni", "Ni", "Ni", "Ni", "Ni", "Ni", "Ni", "Ni", "Ni", "Ni", "Ni", "Ni", "Ni", "Ni", "Ni", "Ni", "Ni", "Ni", "Ni", "Ni", "Ni", "Ni", "Ni", "Ni", "Ni", "Ni", "Ni", "Ni", "Ni", "Ni", "Ni", "Ni", "Ni", "Ni", "Ni", "Ni", "Ni", "Ni", "Ni", "Ni", "Ni", "Ni", "Ni", "Ni", "Ni", "Ni", "Ni", "Ni", "Ni", "Ni", "Ni", "Ni", "Ni", "Ni", "Tl", "Ni", "Ni", "Ni", "Ni", "Ni", "Ni", "Ni", "Ni", "Ni", "Ni", "Ni", "Ni", "Ni", "Ni", "Ni", "Ni", "Ni", "Ni", "Ni", "Ni", "Ni", "Ni", "Ni", "Ni", "Ni", "Ni", "Ni", "Ni", "Ni"], "cell": [[7.378801, 0.0, 0.0], [0.0, 7.378801, 0.0], [0.0, 0.0, 19.057389]], "positions": [[3.075081, 5.016373, 14.388485], [4.305475, 1.181368, 15.480677], [3.14907, 3.217302, 15.917802], [4.305475, 5.342205, 16.457721], [3.098876, 7.334051, 17.166028], [4.305475, 2.021966, 17.72167], [3.071767, 4.097921, 18.215144], [4.305475, 6.106361, 18.861022], [0.616074, 0.79106, 0.371071], [1.844003, 2.877545, 0.913596], [0.616074, 4.910321, 1.528091], [1.845138, 6.940424, 2.11773], [0.616074, 1.642042, 2.618014], [1.846175, 3.694537, 3.245468], [0.616074, 5.69313, 3.884922], [1.845923, 0.451045, 4.36859], [1.881407, 7.013845, 13.716713], [3.080625, 1.755201, 13.421508], [1.838266, 3.750421, 12.740274], [3.08585, 5.7707, 12.08351], [1.855326, 0.499444, 11.53993], [3.074459, 2.524662, 11.0154], [1.847116, 4.543275, 10.388288], [3.080121, 6.629525, 9.834783], [1.847907, 1.295778, 9.246396], [3.076665, 3.314418, 8.656964], [1.847418, 5.381925, 8.13399], [3.077056, 0.068723, 7.524707], [1.846456, 2.071214, 6.899612], [3.07648, 4.170243, 6.370206], [1.847576, 6.159643, 5.90907], [3.076779, 2.430336, 4.868321], [5.535869, 5.016373, 14.388485], [6.69416, 1.013557, 15.460163], [5.461879, 3.217302, 15.917802], [6.738786, 5.412931, 16.453333], [5.512073, 7.334051, 17.166028], [6.746817, 2.009985, 17.725484], [5.539182, 4.097921, 18.215144], [6.76282, 6.12122, 18.855103], [3.080742, 0.784394, 0.386813], [4.305475, 2.878349, 0.914536], [3.072561, 4.902285, 1.522118], [4.305475, 6.936836, 2.118223], [3.075645, 1.64395, 2.623419], [4.305475, 3.696615, 3.24378], [3.07632, 5.692781, 3.888029], [4.305475, 0.44906, 4.37182], [4.305475, 6.987506, 13.836982], [5.530324, 1.755201, 13.421508], [4.305475, 3.7422, 12.747927], [5.525099, 5.7707, 12.08351], [4.305475, 0.493917, 11.598376], [5.53649, 2.524662, 11.0154], [4.305475, 4.538097, 10.39485], [5.530828, 6.629525, 9.834783], [4.305475, 1.292523, 9.268982], [5.534285, 3.314418, 8.656964], [4.305475, 5.378355, 8.138135], [5.533893, 0.068723, 7.524707], [4.305475, 2.067385, 6.906495], [5.534469, 4.170243, 6.370206], [4.305475, 6.159049, 5.912742], [5.53417, 2.430336, 4.868321], [0.616074, 5.220153, 14.324044], [1.91679, 1.013557, 15.460163], [0.616074, 3.17498, 15.617569], [1.872164, 5.412931, 16.453333], [0.616074, 7.343148, 17.148435], [1.864133, 2.009985, 17.725484], [0.616074, 4.113587, 18.235827], [1.848129, 6.12122, 18.855103], [5.530208, 0.784394, 0.386813], [6.766946, 2.877545, 0.913596], [5.538388, 4.902285, 1.522118], [6.765811, 6.940424, 2.11773], [5.535304, 1.64395, 2.623419], [6.764775, 3.694537, 3.245468], [5.53463, 5.692781, 3.888029], [6.765027, 0.451045, 4.36859], [6.729543, 7.013845, 13.716713], [0.616074, 1.677848, 13.337138], [6.772684, 3.750421, 12.740274], [0.616074, 5.794276, 12.03995], [6.755624, 0.499444, 11.53993], [0.616074, 2.524662, 10.996423], [6.763833, 4.543275, 10.388288], [0.616074, 6.635997, 9.812574], [6.763043, 1.295778, 9.246396], [0.616074, 3.317518, 8.65264], [6.763532, 5.381925, 8.13399], [0.616074, 0.072028, 7.511952], [6.764493, 2.071214, 6.899612], [0.616074, 4.171852, 6.365766], [6.763374, 6.159643, 5.90907], [0.616074, 2.429837, 4.865447]]}}, {"cell": "Σ9(221) tilt boundary with one Tl", "site": "in place of one Ni, 0.2 Å from site 3, with like sites only 2.46 Å apart, 13 neighbours at 2.52–3.15 Å and the next at 3.59", "energy_from_the_grain_eV": -0.581, "dft_version": "0.2.0", "k_mesh": [5, 5, 2], "energy_eV": -566750.5512580216, "stress_GPa": [[-0.82, -0.0, -0.0], [-0.0, -1.687, 0.5475], [-0.0, 0.5475, -3.0795]], "total_site_moment_bohr_magnetons": 74.32, "start_made_by": "relaxation in the learned potential PET-OMat", "start_angstrom": {"symbols": ["Ni", "Ni", "Ni", "Ni", "Ni", "Ni", "Ni", "Ni", "Ni", "Ni", "Ni", "Ni", "Ni", "Ni", "Ni", "Ni", "Ni", "Ni", "Ni", "Ni", "Ni", "Ni", "Ni", "Ni", "Ni", "Ni", "Ni", "Ni", "Tl", "Ni", "Ni", "Ni", "Ni", "Ni", "Ni", "Ni", "Ni", "Ni", "Ni", "Ni", "Ni", "Ni", "Ni", "Ni", "Ni", "Ni", "Ni", "Ni", "Ni", "Ni", "Ni", "Ni", "Ni", "Ni", "Ni", "Ni", "Ni", "Ni", "Ni", "Ni", "Ni", "Ni", "Ni", "Ni", "Ni", "Ni", "Ni", "Ni", "Ni", "Ni", "Ni", "Ni", "Ni", "Ni", "Ni", "Ni", "Ni", "Ni", "Ni", "Ni", "Ni", "Ni", "Ni", "Ni", "Ni", "Ni", "Ni", "Ni", "Ni", "Ni", "Ni", "Ni", "Ni", "Ni", "Ni", "Ni"], "cell": [[7.378801, 0.0, 0.0], [0.0, 7.378801, 0.0], [0.0, 0.0, 19.057389]], "positions": [[3.076627, 4.936401, 14.390672], [4.307115, 1.301065, 15.424044], [3.076969, 3.276871, 15.936602], [4.306168, 5.412906, 16.407136], [3.075128, 7.409217, 17.03999], [4.307052, 2.083186, 17.673061], [3.076849, 4.169088, 18.179797], [4.304585, 6.205334, 18.769325], [0.615036, 0.849657, 0.308981], [1.845874, 2.943524, 0.855752], [0.615595, 4.991165, 1.440352], [1.845874, 6.999422, 2.046998], [0.613363, 1.705738, 2.548421], [1.845874, 3.783135, 3.146834], [0.61782, 5.761494, 3.86097], [1.845874, 0.509595, 4.272248], [1.845874, 6.926693, 13.944492], [3.077071, 1.64842, 13.391189], [1.845874, 3.64861, 12.779854], [3.07533, 5.70715, 12.173121], [1.845874, 0.389502, 11.663954], [3.077983, 2.430816, 11.050227], [1.845874, 4.455037, 10.461217], [3.077732, 6.519468, 9.927661], [1.845874, 1.17752, 9.37313], [3.097008, 3.246659, 8.722753], [1.845874, 5.280903, 8.189199], [3.138127, -0.117111, 7.670917], [1.845874, 1.858412, 6.785307], [3.096232, 4.221121, 6.37658], [1.845874, 6.218459, 5.915835], [3.14131, 2.58071, 4.732015], [5.535275, 4.942643, 14.384892], [6.763435, 1.301065, 15.424044], [5.535275, 3.278891, 15.930826], [6.764382, 5.412906, 16.407136], [5.535275, 7.410258, 17.046246], [6.763498, 2.083186, 17.673061], [5.535275, 4.171437, 18.17585], [6.765965, 6.205334, 18.769325], [3.076713, 0.849657, 0.308981], [4.308926, 2.943206, 0.857099], [3.076153, 4.991165, 1.440352], [4.302352, 7.008198, 2.072619], [3.078385, 1.705738, 2.548421], [4.322187, 3.800938, 3.136255], [3.073929, 5.761494, 3.86097], [4.303568, 0.512, 4.353428], [4.305387, 6.929541, 13.931331], [5.535275, 1.646299, 13.385299], [4.307199, 3.649933, 12.779702], [5.535275, 5.715551, 12.158441], [4.304994, 0.396345, 11.638562], [5.535275, 2.430028, 11.041752], [4.312993, 4.464416, 10.466615], [5.535275, 6.54487, 9.894304], [4.306502, 1.207915, 9.312222], [5.535275, 3.221787, 8.69508], [4.32412, 5.275414, 8.190431], [5.535275, -0.012952, 7.592724], [4.371265, 1.994428, 6.87078], [5.535275, 4.152225, 6.409302], [4.32322, 6.182052, 5.907771], [5.535275, 2.530329, 4.800143], [0.615122, 4.936401, 14.390672], [1.845874, 1.305308, 15.424721], [0.614779, 3.276871, 15.936602], [1.845874, 5.409562, 16.408271], [0.616621, 7.409217, 17.03999], [1.845874, 2.084259, 17.671763], [0.6149, 4.169088, 18.179797], [1.845874, 6.201058, 18.766535], [5.535275, 0.85034, 0.322794], [6.761623, 2.943206, 0.857099], [5.535275, 5.000356, 1.432302], [6.768197, 7.008198, 2.072619], [5.535275, 1.70495, 2.577178], [6.748363, 3.800938, 3.136255], [5.535275, 5.778036, 3.843261], [6.766981, 0.512, 4.353428], [6.765163, 6.929541, 13.931331], [0.614678, 1.64842, 13.391189], [6.763351, 3.649933, 12.779702], [0.616418, 5.70715, 12.173121], [6.765556, 0.396345, 11.638562], [0.613766, 2.430816, 11.050227], [6.757557, 4.464416, 10.466615], [0.614017, 6.519468, 9.927661], [6.764048, 1.207915, 9.312222], [0.594741, 3.246659, 8.722753], [6.74643, 5.275414, 8.190431], [0.553622, -0.117111, 7.670917], [6.699285, 1.994428, 6.87078], [0.595517, 4.221121, 6.37658], [6.74733, 6.182052, 5.907771], [0.550439, 2.58071, 4.732015]]}, "relaxed_by_dft_angstrom": {"symbols": ["Ni", "Ni", "Ni", "Ni", "Ni", "Ni", "Ni", "Ni", "Ni", "Ni", "Ni", "Ni", "Ni", "Ni", "Ni", "Ni", "Ni", "Ni", "Ni", "Ni", "Ni", "Ni", "Ni", "Ni", "Ni", "Ni", "Ni", "Ni", "Tl", "Ni", "Ni", "Ni", "Ni", "Ni", "Ni", "Ni", "Ni", "Ni", "Ni", "Ni", "Ni", "Ni", "Ni", "Ni", "Ni", "Ni", "Ni", "Ni", "Ni", "Ni", "Ni", "Ni", "Ni", "Ni", "Ni", "Ni", "Ni", "Ni", "Ni", "Ni", "Ni", "Ni", "Ni", "Ni", "Ni", "Ni", "Ni", "Ni", "Ni", "Ni", "Ni", "Ni", "Ni", "Ni", "Ni", "Ni", "Ni", "Ni", "Ni", "Ni", "Ni", "Ni", "Ni", "Ni", "Ni", "Ni", "Ni", "Ni", "Ni", "Ni", "Ni", "Ni", "Ni", "Ni", "Ni", "Ni"], "cell": [[7.378801, 0.0, 0.0], [0.0, 7.378801, 0.0], [0.0, 0.0, 19.057389]], "positions": [[3.076532, 4.937983, 14.391582], [4.307579, 1.29988, 15.424749], [3.076534, 3.276286, 15.933333], [4.305881, 5.411968, 16.408634], [3.075054, 7.409542, 17.04115], [4.306892, 2.085335, 17.67233], [3.076699, 4.168595, 18.180797], [4.30491, 6.204765, 18.770873], [0.614905, 0.851003, 0.308746], [1.845874, 2.943761, 0.858658], [0.616153, 4.989494, 1.444438], [1.845874, 7.001034, 2.047006], [0.614062, 1.705635, 2.551618], [1.845874, 3.781589, 3.154512], [0.619444, 5.765249, 3.857006], [1.845874, 0.50998, 4.277399], [1.845874, 6.925775, 13.937814], [3.076979, 1.650092, 13.391554], [1.845874, 3.651479, 12.778098], [3.075714, 5.708446, 12.171164], [1.845874, 0.391112, 11.661837], [3.07737, 2.431607, 11.050366], [1.845874, 4.458828, 10.46047], [3.077286, 6.522293, 9.924535], [1.845874, 1.179497, 9.369516], [3.09637, 3.249745, 8.72586], [1.845874, 5.283671, 8.18976], [3.144455, -0.116971, 7.66328], [1.845874, 1.850264, 6.777244], [3.098822, 4.21651, 6.375085], [1.845874, 6.203643, 5.917569], [3.14438, 2.5766, 4.734823], [5.535275, 4.944906, 14.387139], [6.762971, 1.29988, 15.424749], [5.535275, 3.279692, 15.928474], [6.764668, 5.411968, 16.408634], [5.535275, 7.410403, 17.048046], [6.763658, 2.085335, 17.67233], [5.535275, 4.171616, 18.177034], [6.76564, 6.204765, 18.770873], [3.076844, 0.851003, 0.308746], [4.308582, 2.943544, 0.858461], [3.075595, 4.989494, 1.444438], [4.303124, 7.008873, 2.068926], [3.077687, 1.705635, 2.551618], [4.323018, 3.798813, 3.142013], [3.072305, 5.765249, 3.857006], [4.307815, 0.509341, 4.345233], [4.304736, 6.929808, 13.928909], [5.535275, 1.648005, 13.386827], [4.307101, 3.652151, 12.77951], [5.535275, 5.716187, 12.159748], [4.30395, 0.398092, 11.639544], [5.535275, 2.429583, 11.041975], [4.313474, 4.466494, 10.467116], [5.535275, 6.547021, 9.895812], [4.306877, 1.207592, 9.310383], [5.535275, 3.22605, 8.700228], [4.322929, 5.275589, 8.188878], [5.535275, -0.016469, 7.592307], [4.375733, 1.997411, 6.876937], [5.535275, 4.152741, 6.409889], [4.321826, 6.178718, 5.904702], [5.535275, 2.524597, 4.80721], [0.615217, 4.937983, 14.391582], [1.845874, 1.301733, 15.425213], [0.615214, 3.276286, 15.933333], [1.845874, 5.409171, 16.409102], [0.616694, 7.409542, 17.04115], [1.845874, 2.085257, 17.672229], [0.61505, 4.168595, 18.180797], [1.845874, 6.2003, 18.768927], [5.535275, 0.851997, 0.319393], [6.761967, 2.943544, 0.858461], [5.535275, 4.996825, 1.437131], [6.767426, 7.008873, 2.068926], [5.535275, 1.706542, 2.57424], [6.747531, 3.798813, 3.142013], [5.535275, 5.775777, 3.841883], [6.762734, 0.509341, 4.345233], [6.765814, 6.929808, 13.928909], [0.614769, 1.650092, 13.391554], [6.763449, 3.652151, 12.77951], [0.616034, 5.708446, 12.171164], [6.7666, 0.398092, 11.639544], [0.614379, 2.431607, 11.050366], [6.757075, 4.466494, 10.467116], [0.614463, 6.522293, 9.924535], [6.763673, 1.207592, 9.310383], [0.595379, 3.249745, 8.72586], [6.74762, 5.275589, 8.188878], [0.547294, -0.116971, 7.66328], [6.694817, 1.997411, 6.876937], [0.592927, 4.21651, 6.375085], [6.748724, 6.178718, 5.904702], [0.547368, 2.5766, 4.734823]]}}, {"cell": "Σ9(221) tilt boundary with one Tl", "site": "in place of one Ni, 0.2 Å from site 4, with like sites only 2.46 Å apart, 11 neighbours at 2.50–2.74 Å and the next at 3.26", "energy_from_the_grain_eV": -0.366, "dft_version": "0.2.0", "k_mesh": [5, 5, 2], "energy_eV": -566750.3791203353, "stress_GPa": [[-1.0573, -0.0, -0.0], [-0.0, -2.8382, 0.0927], [-0.0, 0.0927, -2.1852]], "total_site_moment_bohr_magnetons": 74.05, "start_made_by": "relaxation in the learned potential PET-OMat", "start_angstrom": {"symbols": ["Ni", "Ni", "Ni", "Ni", "Ni", "Ni", "Ni", "Ni", "Ni", "Ni", "Ni", "Ni", "Ni", "Ni", "Ni", "Ni", "Ni", "Ni", "Ni", "Ni", "Ni", "Ni", "Ni", "Ni", "Ni", "Ni", "Ni", "Ni", "Ni", "Ni", "Ni", "Ni", "Ni", "Ni", "Ni", "Ni", "Ni", "Ni", "Ni", "Ni", "Ni", "Ni", "Ni", "Ni", "Ni", "Ni", "Ni", "Ni", "Ni", "Ni", "Ni", "Ni", "Ni", "Ni", "Ni", "Ni", "Ni", "Ni", "Ni", "Tl", "Ni", "Ni", "Ni", "Ni", "Ni", "Ni", "Ni", "Ni", "Ni", "Ni", "Ni", "Ni", "Ni", "Ni", "Ni", "Ni", "Ni", "Ni", "Ni", "Ni", "Ni", "Ni", "Ni", "Ni", "Ni", "Ni", "Ni", "Ni", "Ni", "Ni", "Ni", "Ni", "Ni", "Ni", "Ni", "Ni"], "cell": [[7.378801, 0.0, 0.0], [0.0, 7.378801, 0.0], [0.0, 0.0, 19.057389]], "positions": [[3.074151, 4.977535, 14.393586], [4.305407, 1.28981, 15.436857], [3.07544, 3.273339, 15.917668], [4.30525, 5.386363, 16.430664], [3.07591, 7.389573, 17.054564], [4.305546, 2.074106, 17.675889], [3.075866, 4.138914, 18.195522], [4.305737, 6.173741, 18.784574], [0.615664, 0.837315, 0.313729], [1.845874, 2.906139, 0.88384], [0.615835, 4.940383, 1.459826], [1.845874, 6.996188, 2.036428], [0.614941, 1.670876, 2.594182], [1.845874, 3.719504, 3.208332], [0.635705, 5.75034, 3.75789], [1.845874, 0.460193, 4.351468], [1.845874, 6.960213, 13.904736], [3.074469, 1.686728, 13.399456], [1.845874, 3.694638, 12.776605], [3.077815, 5.755667, 12.152719], [1.845874, 0.437189, 11.621912], [3.06804, 2.477276, 11.05533], [1.845874, 4.523358, 10.457938], [3.079346, 6.584683, 9.873015], [1.845874, 1.23698, 9.286045], [3.053903, 3.275698, 8.735889], [1.845874, 5.350253, 8.171769], [3.01413, 0.01035, 7.513243], [1.845874, 2.028532, 6.912876], [3.032035, 4.12346, 6.4321], [1.845874, 6.092344, 5.852535], [3.074019, 2.447654, 4.851937], [5.535275, 4.973993, 14.397766], [6.765142, 1.28981, 15.436857], [5.535275, 3.272998, 15.922048], [6.7653, 5.386363, 16.430664], [5.535275, 7.390346, 17.055562], [6.765003, 2.074106, 17.675889], [5.535275, 4.139558, 18.19781], [6.764812, 6.173741, 18.784574], [3.076084, 0.837315, 0.313729], [4.306097, 2.907911, 0.88815], [3.075913, 4.940383, 1.459826], [4.305877, 6.989864, 2.039609], [3.076808, 1.670876, 2.594182], [4.306242, 3.72568, 3.2217], [3.056044, 5.75034, 3.75789], [4.300403, 0.447516, 4.338745], [4.304854, 6.958972, 13.916298], [5.535275, 1.685631, 13.400443], [4.304773, 3.690084, 12.783244], [5.535275, 5.745852, 12.169222], [4.305146, 0.437461, 11.635423], [5.535275, 2.473411, 11.052933], [4.303997, 4.508062, 10.459937], [5.535275, 6.566008, 9.911478], [4.27873, 1.260369, 9.337552], [5.535275, 3.274988, 8.733831], [4.275641, 5.292657, 8.171645], [5.535275, 0.069908, 7.334414], [4.243245, 2.180561, 6.94568], [5.535275, 4.135935, 6.429109], [4.240578, 5.974302, 5.765255], [5.535275, 2.436708, 4.871274], [0.617598, 4.977535, 14.393586], [1.845874, 1.2859, 15.434855], [0.616309, 3.273339, 15.917668], [1.845874, 5.385945, 16.43002], [0.615838, 7.389573, 17.054564], [1.845874, 2.073541, 17.672819], [0.615882, 4.138914, 18.195522], [1.845874, 6.173274, 18.783471], [5.535275, 0.837912, 0.31797], [6.764452, 2.907911, 0.88815], [5.535275, 4.940596, 1.463039], [6.764673, 6.989864, 2.039609], [5.535275, 1.672408, 2.602114], [6.764308, 3.72568, 3.2217], [5.535275, 5.748589, 3.769337], [6.770146, 0.447516, 4.338745], [6.765695, 6.958972, 13.916298], [0.617279, 1.686728, 13.399456], [6.765777, 3.690084, 12.783244], [0.613933, 5.755667, 12.152719], [6.765404, 0.437461, 11.635423], [0.623708, 2.477276, 11.05533], [6.766553, 4.508062, 10.459937], [0.612403, 6.584683, 9.873015], [6.79182, 1.260369, 9.337552], [0.637846, 3.275698, 8.735889], [6.794908, 5.292657, 8.171645], [0.677618, 0.01035, 7.513243], [6.827305, 2.180561, 6.94568], [0.659713, 4.12346, 6.4321], [6.829971, 5.974302, 5.765255], [0.617729, 2.447654, 4.851937]]}, "relaxed_by_dft_angstrom": {"symbols": ["Ni", "Ni", "Ni", "Ni", "Ni", "Ni", "Ni", "Ni", "Ni", "Ni", "Ni", "Ni", "Ni", "Ni", "Ni", "Ni", "Ni", "Ni", "Ni", "Ni", "Ni", "Ni", "Ni", "Ni", "Ni", "Ni", "Ni", "Ni", "Ni", "Ni", "Ni", "Ni", "Ni", "Ni", "Ni", "Ni", "Ni", "Ni", "Ni", "Ni", "Ni", "Ni", "Ni", "Ni", "Ni", "Ni", "Ni", "Ni", "Ni", "Ni", "Ni", "Ni", "Ni", "Ni", "Ni", "Ni", "Ni", "Ni", "Ni", "Tl", "Ni", "Ni", "Ni", "Ni", "Ni", "Ni", "Ni", "Ni", "Ni", "Ni", "Ni", "Ni", "Ni", "Ni", "Ni", "Ni", "Ni", "Ni", "Ni", "Ni", "Ni", "Ni", "Ni", "Ni", "Ni", "Ni", "Ni", "Ni", "Ni", "Ni", "Ni", "Ni", "Ni", "Ni", "Ni", "Ni"], "cell": [[7.378801, 0.0, 0.0], [0.0, 7.378801, 0.0], [0.0, 0.0, 19.057389]], "positions": [[3.073555, 4.975647, 14.393347], [4.305909, 1.286498, 15.437281], [3.075464, 3.270151, 15.915178], [4.305283, 5.385184, 16.429504], [3.076323, 7.388639, 17.056316], [4.305581, 2.073827, 17.675767], [3.075469, 4.139457, 18.19393], [4.305671, 6.172185, 18.784233], [0.616049, 0.836019, 0.314312], [1.845874, 2.908722, 0.88334], [0.615756, 4.942166, 1.46225], [1.845874, 6.993009, 2.041311], [0.61547, 1.671204, 2.592002], [1.845874, 3.720664, 3.208193], [0.632948, 5.749722, 3.76491], [1.845874, 0.463569, 4.348923], [1.845874, 6.957925, 13.90651], [3.074776, 1.687535, 13.40202], [1.845874, 3.693328, 12.774014], [3.078973, 5.754639, 12.153329], [1.845874, 0.437078, 11.625908], [3.067376, 2.476492, 11.055259], [1.845874, 4.522285, 10.458923], [3.079559, 6.58467, 9.876915], [1.845874, 1.23906, 9.287332], [3.054444, 3.274744, 8.733143], [1.845874, 5.349113, 8.176494], [3.009252, 0.008664, 7.523276], [1.845874, 2.027475, 6.911469], [3.031582, 4.127596, 6.431553], [1.845874, 6.097906, 5.858333], [3.074027, 2.449104, 4.851239], [5.535275, 4.972365, 14.397186], [6.764641, 1.286498, 15.437281], [5.535275, 3.270275, 15.919787], [6.765266, 5.385184, 16.429504], [5.535275, 7.388969, 17.057235], [6.764968, 2.073827, 17.675767], [5.535275, 4.139871, 18.196552], [6.764878, 6.172185, 18.784233], [3.0757, 0.836019, 0.314312], [4.306094, 2.909841, 0.886695], [3.075992, 4.942166, 1.46225], [4.306136, 6.987382, 2.041471], [3.076278, 1.671204, 2.592002], [4.305016, 3.723823, 3.219472], [3.058801, 5.749722, 3.76491], [4.300441, 0.450746, 4.332607], [4.305067, 6.957005, 13.914314], [5.535275, 1.684721, 13.399511], [4.305541, 3.690092, 12.782234], [5.535275, 5.744468, 12.16854], [4.305308, 0.439465, 11.635907], [5.535275, 2.473383, 11.05039], [4.304044, 4.505775, 10.457391], [5.535275, 6.566402, 9.914926], [4.277383, 1.261457, 9.338116], [5.535275, 3.276307, 8.728296], [4.275164, 5.291973, 8.175056], [5.535275, 0.078148, 7.328617], [4.238464, 2.18103, 6.937454], [5.535275, 4.140498, 6.420827], [4.237034, 5.979819, 5.768394], [5.535275, 2.442198, 4.8659], [0.618194, 4.975647, 14.393347], [1.845874, 1.283188, 15.436035], [0.616284, 3.270151, 15.915178], [1.845874, 5.38571, 16.427581], [0.615425, 7.388639, 17.056316], [1.845874, 2.073328, 17.673755], [0.616279, 4.139457, 18.19393], [1.845874, 6.172434, 18.783661], [5.535275, 0.836411, 0.317922], [6.764456, 2.909841, 0.886695], [5.535275, 4.941505, 1.464596], [6.764413, 6.987382, 2.041471], [5.535275, 1.672216, 2.598544], [6.765534, 3.723823, 3.219472], [5.535275, 5.745904, 3.777389], [6.770108, 0.450746, 4.332607], [6.765483, 6.957005, 13.914314], [0.616972, 1.687535, 13.40202], [6.765008, 3.690092, 12.782234], [0.612775, 5.754639, 12.153329], [6.765242, 0.439465, 11.635907], [0.624372, 2.476492, 11.055259], [6.766505, 4.505775, 10.457391], [0.61219, 6.58467, 9.876915], [6.793166, 1.261457, 9.338116], [0.637305, 3.274744, 8.733143], [6.795386, 5.291973, 8.175056], [0.682497, 0.008664, 7.523276], [6.832085, 2.18103, 6.937454], [0.660167, 4.127596, 6.431553], [6.833516, 5.979819, 5.768394], [0.617722, 2.449104, 4.851239]]}}, {"cell": "clean Σ5(100) twist boundary", "dft_version": "0.2.0", "k_mesh": [4, 4, 2], "energy_eV": -584519.1276178955, "stress_GPa": [[1.8382, 0.0, -0.0], [0.0, 1.8382, -0.0], [-0.0, -0.0, 0.2944]], "total_site_moment_bohr_magnetons": 81.76, "start_made_by": "relaxation in the learned potential PET-OMat", "start_angstrom": {"symbols": ["Ni", "Ni", "Ni", "Ni", "Ni", "Ni", "Ni", "Ni", "Ni", "Ni", "Ni", "Ni", "Ni", "Ni", "Ni", "Ni", "Ni", "Ni", "Ni", "Ni", "Ni", "Ni", "Ni", "Ni", "Ni", "Ni", "Ni", "Ni", "Ni", "Ni", "Ni", "Ni", "Ni", "Ni", "Ni", "Ni", "Ni", "Ni", "Ni", "Ni", "Ni", "Ni", "Ni", "Ni", "Ni", "Ni", "Ni", "Ni", "Ni", "Ni", "Ni", "Ni", "Ni", "Ni", "Ni", "Ni", "Ni", "Ni", "Ni", "Ni", "Ni", "Ni", "Ni", "Ni", "Ni", "Ni", "Ni", "Ni", "Ni", "Ni", "Ni", "Ni", "Ni", "Ni", "Ni", "Ni", "Ni", "Ni", "Ni", "Ni", "Ni", "Ni", "Ni", "Ni", "Ni", "Ni", "Ni", "Ni", "Ni", "Ni", "Ni", "Ni", "Ni", "Ni", "Ni", "Ni", "Ni", "Ni", "Ni", "Ni"], "cell": [[7.378801, -2.4596, 0.0], [2.4596, 7.378801, 0.0], [0.0, 0.0, 17.910358]], "positions": [[7.440753, 2.481685, 14.490384], [2.401467, 2.464454, 14.490384], [2.470125, 4.872627, 14.490384], [4.92111, 2.47307, 14.270208], [7.372094, 0.073512, 14.490384], [8.627154, 3.716359, 16.165516], [3.704799, 3.686226, 16.165516], [6.13742, 1.259913, 16.165516], [1.215066, 1.22978, 16.165516], [8.61051, 1.243269, 16.227133], [7.38071, -2.446131, 0.010575], [7.368825, 0.003515, 0.010575], [7.370756, 2.484954, 0.010575], [2.471463, 2.461185, 0.010575], [2.473394, 4.942624, 0.010575], [1.215066, 1.22978, 1.765991], [8.61051, 1.243269, 1.704374], [8.627154, 3.716359, 1.765991], [3.704799, 3.686226, 1.765991], [6.13742, 1.259913, 1.765991], [2.401467, 2.464454, 3.441123], [2.470125, 4.872627, 3.441123], [7.38071, -2.446131, 3.661299], [7.372094, 0.073512, 3.441123], [7.440753, 2.481685, 3.441123], [2.750388, 5.713415, 12.396301], [7.091832, -0.767276, 12.396301], [6.599965, 2.761948, 12.396301], [8.61051, 1.243269, 12.616478], [3.242254, 2.184191, 12.396301], [6.909568, 1.00253, 10.72117], [1.472448, 2.001927, 10.72117], [8.369771, 2.944212, 10.72117], [2.932652, 3.943609, 10.72117], [7.38071, -2.446131, 10.659552], [8.61051, 1.243269, 8.965753], [3.184296, 2.223574, 8.965753], [2.711005, 5.655456, 8.965753], [7.131214, -0.709317, 8.965753], [6.657924, 2.722565, 8.965753], [2.932652, 3.943609, 7.210337], [4.92111, 2.47307, 7.271954], [6.909568, 1.00253, 7.210337], [1.472448, 2.001927, 7.210337], [8.369771, 2.944212, 7.210337], [7.091832, -0.767276, 5.535205], [6.599965, 2.761948, 5.535205], [8.61051, 1.243269, 5.315029], [3.242254, 2.184191, 5.535205], [2.750388, 5.713415, 5.535205], [2.521552, 0.022085, 14.490384], [7.320667, 4.924054, 14.490384], [4.929725, -0.046574, 14.490384], [7.38071, -2.446131, 14.270208], [4.912494, 4.992713, 14.490384], [3.707953, 1.256759, 16.165516], [6.164399, -1.232974, 16.165516], [3.67782, 6.179113, 16.165516], [6.134266, 3.68938, 16.165516], [3.69131, -1.216331, 16.227133], [4.92111, 2.47307, 0.010575], [4.909225, 4.922716, 0.010575], [2.451556, 0.025354, 0.010575], [7.390664, 4.920785, 0.010575], [4.932995, 0.023423, 0.010575], [6.134266, 3.68938, 1.765991], [3.69131, -1.216331, 1.704374], [3.707953, 1.256759, 1.765991], [6.164399, -1.232974, 1.765991], [3.67782, 6.179113, 1.765991], [7.320667, 4.924054, 3.441123], [4.929725, -0.046574, 3.441123], [4.92111, 2.47307, 3.661299], [4.912494, 4.992713, 3.441123], [2.521552, 0.022085, 3.441123], [5.209988, 0.794214, 12.396301], [4.632232, 4.151925, 12.396301], [1.680764, 0.302347, 12.396301], [3.69131, -1.216331, 12.616478], [8.161455, 4.643792, 12.396301], [4.449968, 5.921731, 10.72117], [6.391649, 4.461528, 10.72117], [3.450571, 0.484611, 10.72117], [5.392252, -0.975592, 10.72117], [4.92111, 2.47307, 10.659552], [3.69131, -1.216331, 8.965753], [8.103496, 4.683174, 8.965753], [5.170605, 0.736255, 8.965753], [4.671614, 4.209884, 8.965753], [1.738723, 0.262965, 8.965753], [5.392252, -0.975592, 7.210337], [7.38071, -2.446131, 7.271954], [4.449968, 5.921731, 7.210337], [6.391649, 4.461528, 7.210337], [3.450571, 0.484611, 7.210337], [4.632232, 4.151925, 5.535205], [1.680764, 0.302347, 5.535205], [3.69131, -1.216331, 5.315029], [8.161455, 4.643792, 5.535205], [5.209988, 0.794214, 5.535205]]}, "relaxed_by_dft_angstrom": {"symbols": ["Ni", "Ni", "Ni", "Ni", "Ni", "Ni", "Ni", "Ni", "Ni", "Ni", "Ni", "Ni", "Ni", "Ni", "Ni", "Ni", "Ni", "Ni", "Ni", "Ni", "Ni", "Ni", "Ni", "Ni", "Ni", "Ni", "Ni", "Ni", "Ni", "Ni", "Ni", "Ni", "Ni", "Ni", "Ni", "Ni", "Ni", "Ni", "Ni", "Ni", "Ni", "Ni", "Ni", "Ni", "Ni", "Ni", "Ni", "Ni", "Ni", "Ni", "Ni", "Ni", "Ni", "Ni", "Ni", "Ni", "Ni", "Ni", "Ni", "Ni", "Ni", "Ni", "Ni", "Ni", "Ni", "Ni", "Ni", "Ni", "Ni", "Ni", "Ni", "Ni", "Ni", "Ni", "Ni", "Ni", "Ni", "Ni", "Ni", "Ni", "Ni", "Ni", "Ni", "Ni", "Ni", "Ni", "Ni", "Ni", "Ni", "Ni", "Ni", "Ni", "Ni", "Ni", "Ni", "Ni", "Ni", "Ni", "Ni", "Ni"], "cell": [[7.378801, -2.4596, 0.0], [2.4596, 7.378801, 0.0], [0.0, 0.0, 17.910358]], "positions": [[7.438631, 2.476388, 14.48722], [2.403589, 2.469751, 14.48722], [2.464828, 4.874749, 14.48722], [4.92111, 2.47307, 14.270593], [7.377391, 0.07139, 14.48722], [8.626785, 3.713868, 16.164908], [3.702307, 3.686595, 16.164908], [6.139912, 1.259544, 16.164908], [1.215434, 1.232271, 16.164908], [8.61051, 1.24327, 16.226609], [7.38071, -2.446131, 0.010574], [7.368129, 0.004478, 0.010574], [7.371718, 2.485651, 0.010574], [2.470501, 2.460488, 0.010574], [2.474091, 4.941661, 0.010574], [1.215434, 1.232271, 1.766598], [8.61051, 1.24327, 1.704898], [8.626785, 3.713868, 1.766598], [3.702307, 3.686595, 1.766598], [6.139912, 1.259544, 1.766598], [2.403589, 2.469751, 3.444287], [2.464828, 4.874749, 3.444287], [7.38071, -2.446131, 3.660914], [7.377391, 0.07139, 3.444287], [7.438631, 2.476388, 3.444287], [2.744877, 5.714895, 12.399466], [7.097343, -0.768756, 12.399466], [6.598485, 2.756437, 12.399466], [8.61051, 1.24327, 12.616093], [3.243735, 2.189702, 12.399466], [6.907353, 1.003731, 10.721777], [1.471248, 1.999712, 10.721777], [8.370971, 2.946427, 10.721777], [2.934866, 3.942408, 10.721777], [7.38071, -2.446131, 10.660077], [8.61051, 1.24327, 8.965753], [3.184647, 2.222439, 8.965753], [2.71214, 5.655807, 8.965753], [7.13008, -0.709668, 8.965753], [6.657572, 2.7237, 8.965753], [2.934866, 3.942408, 7.209729], [4.92111, 2.47307, 7.27143], [6.907353, 1.003731, 7.209729], [1.471248, 1.999712, 7.209729], [8.370971, 2.946427, 7.209729], [7.097343, -0.768756, 5.532041], [6.598485, 2.756437, 5.532041], [8.61051, 1.24327, 5.315414], [3.243735, 2.189702, 5.532041], [2.744877, 5.714895, 5.532041], [2.51943, 0.016788, 14.48722], [7.322789, 4.929351, 14.48722], [4.924429, -0.044452, 14.48722], [7.38071, -2.446131, 14.270593], [4.917791, 4.990591, 14.48722], [3.707585, 1.254267, 16.164908], [6.161908, -1.232606, 16.164908], [3.680312, 6.178745, 16.164908], [6.134635, 3.691872, 16.164908], [3.69131, -1.216331, 16.226609], [4.92111, 2.47307, 0.010574], [4.908528, 4.923678, 0.010574], [2.452518, 0.026051, 0.010574], [7.389702, 4.920088, 0.010574], [4.933691, 0.022461, 0.010574], [6.134635, 3.691872, 1.766598], [3.69131, -1.216331, 1.704898], [3.707585, 1.254267, 1.766598], [6.161908, -1.232606, 1.766598], [3.680312, 6.178745, 1.766598], [7.322789, 4.929351, 3.444287], [4.924429, -0.044452, 3.444287], [4.92111, 2.47307, 3.660914], [4.917791, 4.990591, 3.444287], [2.51943, 0.016788, 3.444287], [5.204477, 0.795695, 12.399466], [4.637742, 4.150444, 12.399466], [1.679284, 0.296837, 12.399466], [3.69131, -1.216331, 12.616093], [8.162935, 4.649302, 12.399466], [4.447753, 5.922931, 10.721777], [6.390448, 4.459313, 10.721777], [3.451771, 0.486826, 10.721777], [5.394467, -0.976792, 10.721777], [4.92111, 2.47307, 10.660077], [3.69131, -1.216331, 8.965753], [8.103848, 4.68204, 8.965753], [5.17174, 0.736607, 8.965753], [4.670479, 4.209532, 8.965753], [1.738372, 0.264099, 8.965753], [5.394467, -0.976792, 7.209729], [7.38071, -2.446131, 7.27143], [4.447753, 5.922931, 7.209729], [6.390448, 4.459313, 7.209729], [3.451771, 0.486826, 7.209729], [4.637742, 4.150444, 5.532041], [1.679284, 0.296837, 5.532041], [3.69131, -1.216331, 5.315414], [8.162935, 4.649302, 5.532041], [5.204477, 0.795695, 5.532041]]}}, {"cell": "Σ5(100) twist boundary with one Tl", "site": "in place of one Ni, 0.0 Å from site 2, 12 neighbours at 2.62–2.66 Å and the next at 3.42", "energy_from_the_grain_eV": -1.097, "dft_version": "0.2.0", "k_mesh": [4, 4, 2], "energy_eV": -590131.7189357117, "stress_GPa": [[0.0434, -0.0, -0.0], [-0.0, 0.0434, 0.0], [-0.0, 0.0, -1.6022]], "total_site_moment_bohr_magnetons": 79.28, "start_made_by": "relaxation in the learned potential PET-OMat", "start_angstrom": {"symbols": ["Ni", "Ni", "Ni", "Tl", "Ni", "Ni", "Ni", "Ni", "Ni", "Ni", "Ni", "Ni", "Ni", "Ni", "Ni", "Ni", "Ni", "Ni", "Ni", "Ni", "Ni", "Ni", "Ni", "Ni", "Ni", "Ni", "Ni", "Ni", "Ni", "Ni", "Ni", "Ni", "Ni", "Ni", "Ni", "Ni", "Ni", "Ni", "Ni", "Ni", "Ni", "Ni", "Ni", "Ni", "Ni", "Ni", "Ni", "Ni", "Ni", "Ni", "Ni", "Ni", "Ni", "Ni", "Ni", "Ni", "Ni", "Ni", "Ni", "Ni", "Ni", "Ni", "Ni", "Ni", "Ni", "Ni", "Ni", "Ni", "Ni", "Ni", "Ni", "Ni", "Ni", "Ni", "Ni", "Ni", "Ni", "Ni", "Ni", "Ni", "Ni", "Ni", "Ni", "Ni", "Ni", "Ni", "Ni", "Ni", "Ni", "Ni", "Ni", "Ni", "Ni", "Ni", "Ni", "Ni", "Ni", "Ni", "Ni", "Ni"], "cell": [[7.378801, -2.4596, 0.0], [2.4596, 7.378801, 0.0], [0.0, 0.0, 17.910358]], "positions": [[7.55704, 2.473026, 14.471741], [2.286614, 2.48005, 14.471741], [2.516251, 4.881222, 14.499343], [4.921827, 2.476538, 14.261123], [7.327402, 0.071854, 14.499343], [8.646166, 3.709552, 16.196487], [3.677727, 3.730016, 16.241213], [6.165927, 1.223061, 16.241213], [1.197486, 1.243524, 16.196487], [8.611227, 1.246738, 16.258216], [7.381427, -2.442662, 0.04538], [7.374197, -0.003469, 0.051497], [7.379448, 2.487268, 0.047346], [2.464206, 2.465808, 0.047346], [2.469458, 4.956546, 0.051497], [1.214989, 1.234774, 1.796378], [8.611227, 1.246738, 1.731752], [8.628664, 3.718303, 1.796378], [3.703405, 3.689146, 1.788654], [6.140248, 1.26393, 1.788654], [2.404739, 2.471588, 3.459835], [2.465747, 4.874329, 3.460118], [7.381427, -2.442662, 3.679285], [7.377906, 0.078747, 3.460118], [7.438915, 2.481489, 3.459835], [2.729003, 5.718926, 12.392561], [7.114651, -0.765849, 12.392561], [6.662476, 2.749413, 12.328319], [8.611227, 1.246738, 12.589771], [3.181178, 2.203663, 12.328319], [6.916988, 0.998731, 10.693491], [1.455899, 1.991849, 10.688305], [8.387755, 2.961227, 10.688305], [2.926665, 3.954345, 10.693491], [7.381427, -2.442662, 10.645551], [8.611227, 1.246738, 8.948056], [3.185308, 2.224788, 8.957226], [2.712472, 5.662516, 8.944245], [7.131182, -0.709439, 8.944245], [6.658344, 2.728288, 8.957226], [2.936813, 3.945107, 7.205811], [4.921827, 2.476538, 7.270933], [6.90684, 1.007969, 7.205811], [1.47285, 2.00568, 7.203478], [8.370804, 2.947397, 7.203478], [7.095555, -0.764765, 5.536196], [6.596941, 2.759527, 5.537382], [8.611227, 1.246738, 5.321764], [3.246713, 2.19355, 5.537382], [2.748098, 5.717842, 5.536196], [2.517143, 0.070962, 14.499343], [7.326511, 4.882114, 14.499343], [4.918316, -0.158675, 14.471741], [7.381427, -2.442662, 14.280165], [4.925339, 5.111751, 14.471741], [3.66835, 1.232438, 16.241213], [6.15484, -1.247802, 16.196487], [3.688814, 6.200879, 16.196487], [6.175304, 3.720638, 16.241213], [3.692027, -1.212862, 16.258216], [4.921827, 2.476538, 0.036742], [4.911097, 4.934159, 0.047346], [2.441818, 0.024169, 0.051497], [7.401835, 4.928907, 0.051497], [4.932556, 0.018917, 0.047346], [6.134435, 3.69496, 1.788654], [3.692027, -1.212862, 1.731752], [3.70922, 1.258117, 1.788654], [6.16359, -1.2303, 1.796378], [3.680063, 6.183376, 1.796378], [7.319618, 4.932618, 3.460118], [4.926778, -0.04055, 3.459835], [4.921827, 2.476538, 3.674049], [4.916876, 4.993626, 3.459835], [2.524036, 0.020458, 3.460118], [5.194702, 0.73589, 12.328319], [4.648952, 4.217187, 12.328319], [1.679438, 0.283715, 12.392561], [3.692027, -1.212862, 12.589771], [8.164214, 4.669361, 12.392561], [4.437139, 5.942466, 10.688305], [6.399634, 4.471699, 10.693491], [3.444019, 0.481377, 10.693491], [5.406516, -0.98939, 10.688305], [4.921827, 2.476538, 10.647702], [3.692027, -1.212862, 8.948056], [8.107805, 4.685894, 8.944245], [5.173577, 0.740021, 8.957226], [4.670077, 4.213056, 8.957226], [1.735849, 0.267182, 8.944245], [5.392685, -0.972439, 7.203478], [7.381427, -2.442662, 7.259212], [4.450969, 5.925516, 7.203478], [6.390396, 4.461551, 7.205811], [3.453257, 0.491525, 7.205811], [4.638838, 4.151652, 5.537382], [1.680522, 0.302811, 5.536196], [3.692027, -1.212862, 5.321764], [8.16313, 4.650266, 5.536196], [5.204815, 0.801425, 5.537382]]}, "relaxed_by_dft_angstrom": {"symbols": ["Ni", "Ni", "Ni", "Tl", "Ni", "Ni", "Ni", "Ni", "Ni", "Ni", "Ni", "Ni", "Ni", "Ni", "Ni", "Ni", "Ni", "Ni", "Ni", "Ni", "Ni", "Ni", "Ni", "Ni", "Ni", "Ni", "Ni", "Ni", "Ni", "Ni", "Ni", "Ni", "Ni", "Ni", "Ni", "Ni", "Ni", "Ni", "Ni", "Ni", "Ni", "Ni", "Ni", "Ni", "Ni", "Ni", "Ni", "Ni", "Ni", "Ni", "Ni", "Ni", "Ni", "Ni", "Ni", "Ni", "Ni", "Ni", "Ni", "Ni", "Ni", "Ni", "Ni", "Ni", "Ni", "Ni", "Ni", "Ni", "Ni", "Ni", "Ni", "Ni", "Ni", "Ni", "Ni", "Ni", "Ni", "Ni", "Ni", "Ni", "Ni", "Ni", "Ni", "Ni", "Ni", "Ni", "Ni", "Ni", "Ni", "Ni", "Ni", "Ni", "Ni", "Ni", "Ni", "Ni", "Ni", "Ni", "Ni", "Ni"], "cell": [[7.378801, -2.4596, 0.0], [2.4596, 7.378801, 0.0], [0.0, 0.0, 17.910358]], "positions": [[7.555963, 2.47784, 14.47016], [2.287691, 2.475237, 14.47016], [2.511628, 4.884418, 14.504508], [4.921827, 2.476538, 14.254795], [7.332026, 0.068659, 14.504508], [8.644384, 3.708307, 16.197969], [3.673519, 3.726677, 16.243466], [6.170135, 1.226399, 16.243466], [1.199269, 1.244769, 16.197969], [8.611227, 1.246738, 16.254707], [7.381427, -2.442662, 0.047167], [7.37535, -0.003502, 0.051182], [7.378146, 2.487232, 0.048253], [2.465508, 2.465845, 0.048253], [2.468304, 4.956578, 0.051182], [1.21551, 1.234296, 1.7964], [8.611227, 1.246738, 1.730961], [8.628144, 3.718781, 1.7964], [3.703371, 3.688934, 1.789256], [6.140283, 1.264142, 1.789256], [2.404524, 2.471692, 3.459767], [2.465825, 4.874239, 3.460098], [7.381427, -2.442662, 3.680411], [7.377828, 0.078837, 3.460098], [7.43913, 2.481385, 3.459767], [2.737438, 5.718596, 12.397243], [7.106216, -0.765519, 12.397243], [6.664015, 2.749061, 12.319944], [8.611227, 1.246738, 12.591907], [3.179638, 2.204015, 12.319944], [6.917038, 0.997089, 10.692853], [1.455441, 1.99302, 10.689966], [8.388213, 2.960056, 10.689966], [2.926616, 3.955987, 10.692853], [7.381427, -2.442662, 10.64648], [8.611227, 1.246738, 8.947581], [3.184924, 2.224748, 8.955232], [2.711985, 5.662412, 8.945487], [7.131669, -0.709336, 8.945487], [6.658729, 2.728328, 8.955232], [2.936191, 3.946263, 7.205273], [4.921827, 2.476538, 7.269844], [6.907463, 1.006814, 7.205273], [1.472838, 2.005712, 7.203328], [8.370815, 2.947364, 7.203328], [7.095787, -0.765012, 5.535965], [6.596989, 2.761191, 5.537235], [8.611227, 1.246738, 5.321876], [3.246665, 2.191886, 5.537235], [2.747867, 5.718088, 5.535965], [2.513947, 0.066339, 14.504508], [7.329706, 4.886737, 14.504508], [4.923128, -0.157598, 14.47016], [7.381427, -2.442662, 14.278067], [4.920525, 5.110674, 14.47016], [3.671688, 1.22823, 16.243466], [6.153596, -1.246019, 16.197969], [3.690058, 6.199096, 16.197969], [6.171966, 3.724846, 16.243466], [3.692027, -1.212862, 16.254707], [4.921827, 2.476538, 0.036895], [4.911133, 4.932857, 0.048253], [2.441787, 0.023015, 0.051182], [7.401867, 4.930061, 0.051182], [4.93252, 0.020219, 0.048253], [6.134223, 3.694994, 1.789256], [3.692027, -1.212862, 1.730961], [3.709431, 1.258082, 1.789256], [6.164069, -1.229779, 1.7964], [3.679584, 6.182855, 1.7964], [7.319528, 4.93254, 3.460098], [4.926673, -0.040765, 3.459767], [4.921827, 2.476538, 3.674674], [4.91698, 4.993841, 3.459767], [2.524126, 0.020537, 3.460098], [5.19435, 0.73435, 12.319944], [4.649304, 4.218727, 12.319944], [1.679769, 0.292149, 12.397243], [3.692027, -1.212862, 12.591907], [8.163884, 4.660927, 12.397243], [4.438309, 5.942924, 10.689966], [6.401276, 4.471749, 10.692853], [3.442378, 0.481327, 10.692853], [5.405345, -0.989848, 10.689966], [4.921827, 2.476538, 10.641248], [3.692027, -1.212862, 8.947581], [8.107701, 4.68638, 8.945487], [5.173617, 0.739636, 8.955232], [4.670037, 4.213441, 8.955232], [1.735953, 0.266696, 8.945487], [5.392653, -0.97245, 7.203328], [7.381427, -2.442662, 7.259781], [4.451001, 5.925527, 7.203328], [6.391551, 4.462174, 7.205273], [3.452102, 0.490902, 7.205273], [4.637174, 4.1517, 5.537235], [1.680277, 0.302578, 5.535965], [3.692027, -1.212862, 5.321876], [8.163377, 4.650498, 5.535965], [5.206479, 0.801376, 5.537235]]}}], "run_times": ["r²SCAN equation of state in the DFT code (1 atoms): 30 s on 16 vCPUs (AMD EPYC).", "vibrations with the learned potential PET-OMat (108 atoms): 71 s on 16 vCPUs (AMD EPYC).", "search for sites, and vibrations, with the learned potential PET-OMat, 4 runs (88 to 108 atoms): 136 to 215 s each on 16 vCPUs (AMD EPYC).", "r²SCAN relaxation, 4 runs (100 to 108 atoms): 260 to 643 s each on 16 vCPUs (AMD EPYC).", "search for the boundary's structure with the learned potential PET-OMat, 3 runs (88 to 100 atoms): 43 to 80 s each on 16 vCPUs (AMD EPYC, Intel Xeon).", "r²SCAN relaxation, 7 runs (88 to 96 atoms): 182 to 1,091 s each on 60 vCPUs (AMD EPYC)."]}